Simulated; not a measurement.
{"series": "Quadrupole couplings: added H atoms in amorphous In–Ga–Zn oxide (In:Ga:Zn = 3:2:1)", "what_changes": "the site", "about": "These values are gathered from the members' own records, and the series may have further members that aren't given here. A pair of members is compared in the methods that have both. The methods disagree on it if two put it in opposite orders, each by more than any stated margin, and it's otherwise too close to tell if one is within that margin. Signs are counted likewise. A percentage is null where the mean size is within the margin. Agreement between methods doesn't show that they're right.", "quantities": [{"quantity": "the size of ²H's C_Q at a hydroxyl's H at charge +1, in MHz", "methods_and_checks": ["Plane-wave PAW DFT in VASP 6.6.1, with the potentials In_d, Ga_d_GW, Zn, O and H, at 450 eV, in a periodic amorphous cell of about 72 metal atoms, made self-consistent at the one k-point (¼, ¼, ¼). Each run begins with a rough one in PBEsol, which in a charged cell gives a BRMIX warning, as it starts from neutral atoms. Every run is a single point at a structure that r²SCAN relaxed in our DFT code, in a cell that a learned potential had quenched. A defect's structure is a minimum from a search about one site. It needn't be the lowest there, nor its charge the stable one. The cell has one defect for about 100 O, and a uniform background cancels any charge. Its O are matched to the perfect film's by the least movement, which also names any vacant site, and a distance from the defect is from the nearest of that site and its H. r²SCAN and LAK are meta-GGAs, and HSE06 is a screened hybrid. A quadrupole coupling, as NMR sees it, is C_Q = eQV_zz/h, where V_zz is the largest principal value in size of the electric field gradient at the nucleus, with the atoms at rest and no spin. η is that tensor's asymmetry, from 0 to 1, and near 1 the sign of C_Q means little. Q is 2.85783 for ²H, −25.58 for ¹⁷O, 772 for ¹¹⁵In, 107 for ⁷¹Ga and 122 for ⁶⁷Zn, in mb (Pyykkö, Mol. Phys. 116, 1328, 2018), the last good to 8%. The cores are frozen, so their polarisation is left out. The atoms described are any H, any hydroxyl's O, the nearest metal to any H on metal and, where electrons are trapped, the nearby metal or pair of metals whose spheres gain most s electrons in r²SCAN. Beside an H, those must also match the metals that hold the electrons in our DFT code. If that leaves no O or no metal, the most changed one is added, which is that within 4 Å whose 1s level the defect moves most, up or down. In, Ga and Zn count as bonded to O within 2.65, 2.35 and 2.5 Å, and to H within 2.45, 2.2 and 2.25, and H to O within 1.3. Against PySCF's r²SCAN with all electrons in 11 small molecules, the gradients at In, Ga and Zn were on average 10 to 12% too small with the usual potentials, and 2 to 4% with semicore ones, which free the next s and p shells. With either they were about 4% too small at O, and 3% too large at H. In four cells of amorphous InGaZnO₄, semicore potentials raised In's by 10%, Ga's by 9% and Zn's by 4%. No value here is corrected for that. In five defects' cells with the usual potentials, a cutoff of 600 eV or four k-points moved an element's in r²SCAN by under 1% on average. No larger cell was tried, and no second code has repeated a film. Against seven measured couplings of Zn, Ga and O in crystalline oxides and hydroxides, r²SCAN's median miss was 20%, which misses our bar of 15%, LAK's 20% and HSE06's 18%. r²SCAN's were 20 to 26% too small at three Ga, 43% at the one Zn, and up to 17% too large at three O. With semicore potentials, which we tried afterwards, its median miss was 18%. We found none at In or H, or in a film."], "members": [{"r²SCAN": 0.261, "LAK": 0.26, "HSE06": 0.262}, {"note": "Its form leaves a lasting rearrangement of the film.", "r²SCAN": 0.152, "LAK": 0.149, "HSE06": 0.152}, {"r²SCAN": 0.232, "LAK": 0.231, "HSE06": 0.233}, {"r²SCAN": 0.234, "LAK": 0.233, "HSE06": 0.235}, {"HSE06": 0.243}, {"note": "Its form leaves a lasting rearrangement of the film.", "r²SCAN": 0.258, "LAK": 0.258, "HSE06": 0.26}, {"r²SCAN": 0.262, "LAK": 0.261, "HSE06": 0.263}, {"r²SCAN": 0.283, "LAK": 0.284, "HSE06": 0.284}, {"note": "Its form leaves a lasting rearrangement of the film.", "r²SCAN": 0.226, "LAK": 0.224, "HSE06": 0.226}, {"r²SCAN": 0.28, "LAK": 0.28, "HSE06": 0.282}, {"r²SCAN": 0.204, "LAK": 0.201, "HSE06": 0.205}, {"r²SCAN": 0.201, "LAK": 0.199, "HSE06": 0.202}, {"r²SCAN": 0.195, "LAK": 0.192, "HSE06": 0.195}, {"r²SCAN": 0.224, "LAK": 0.223, "HSE06": 0.226}, {"r²SCAN": 0.231, "LAK": 0.229, "HSE06": 0.232}, {"r²SCAN": 0.191, "LAK": 0.189, "HSE06": 0.192}, {"r²SCAN": 0.271, "LAK": 0.27, "HSE06": 0.273}, {"note": "Its form lies over another that a wider search found at its site.", "r²SCAN": 0.253, "LAK": 0.252, "HSE06": 0.255}, {"r²SCAN": 0.278, "LAK": 0.278, "HSE06": 0.279}, {"r²SCAN": 0.2, "LAK": 0.199, "HSE06": 0.201}, {"r²SCAN": 0.284, "LAK": 0.284, "HSE06": 0.287}, {"r²SCAN": 0.137, "LAK": 0.131, "HSE06": 0.136}, {"r²SCAN": 0.247, "LAK": 0.246, "HSE06": 0.249}, {"r²SCAN": 0.179, "LAK": 0.176, "HSE06": 0.179}, {"note": "Its form leaves a lasting rearrangement of the film.", "r²SCAN": 0.209, "LAK": 0.208, "HSE06": 0.209}, {"r²SCAN": 0.233, "LAK": 0.232, "HSE06": 0.235}, {"r²SCAN": 0.265, "LAK": 0.265, "HSE06": 0.267}, {"r²SCAN": 0.29, "LAK": 0.29, "HSE06": 0.291}, {"r²SCAN": 0.251, "LAK": 0.25, "HSE06": 0.253}, {"r²SCAN": 0.191, "LAK": 0.188, "HSE06": 0.192}, {"r²SCAN": 0.257, "LAK": 0.255, "HSE06": 0.259}]}, {"quantity": "the size of ²H's C_Q at a hydroxyl's H at charge −1 (with two electrons trapped on metals), in MHz", "methods_and_checks": ["Plane-wave PAW DFT in VASP 6.6.1, with the potentials In_d, Ga_d_GW, Zn, O and H, at 450 eV, in a periodic amorphous cell of about 72 metal atoms, made self-consistent at the one k-point (¼, ¼, ¼). Each run begins with a rough one in PBEsol, which in a charged cell gives a BRMIX warning, as it starts from neutral atoms. Every run is a single point at a structure that r²SCAN relaxed in our DFT code, in a cell that a learned potential had quenched. A defect's structure is a minimum from a search about one site. It needn't be the lowest there, nor its charge the stable one. The cell has one defect for about 100 O, and a uniform background cancels any charge. Its O are matched to the perfect film's by the least movement, which also names any vacant site, and a distance from the defect is from the nearest of that site and its H. r²SCAN and LAK are meta-GGAs, and HSE06 is a screened hybrid. A quadrupole coupling, as NMR sees it, is C_Q = eQV_zz/h, where V_zz is the largest principal value in size of the electric field gradient at the nucleus, with the atoms at rest and no spin. η is that tensor's asymmetry, from 0 to 1, and near 1 the sign of C_Q means little. Q is 2.85783 for ²H, −25.58 for ¹⁷O, 772 for ¹¹⁵In, 107 for ⁷¹Ga and 122 for ⁶⁷Zn, in mb (Pyykkö, Mol. Phys. 116, 1328, 2018), the last good to 8%. The cores are frozen, so their polarisation is left out. The atoms described are any H, any hydroxyl's O, the nearest metal to any H on metal and, where electrons are trapped, the nearby metal or pair of metals whose spheres gain most s electrons in r²SCAN. Beside an H, those must also match the metals that hold the electrons in our DFT code. If that leaves no O or no metal, the most changed one is added, which is that within 4 Å whose 1s level the defect moves most, up or down. In, Ga and Zn count as bonded to O within 2.65, 2.35 and 2.5 Å, and to H within 2.45, 2.2 and 2.25, and H to O within 1.3. Against PySCF's r²SCAN with all electrons in 11 small molecules, the gradients at In, Ga and Zn were on average 10 to 12% too small with the usual potentials, and 2 to 4% with semicore ones, which free the next s and p shells. With either they were about 4% too small at O, and 3% too large at H. In four cells of amorphous InGaZnO₄, semicore potentials raised In's by 10%, Ga's by 9% and Zn's by 4%. No value here is corrected for that. In five defects' cells with the usual potentials, a cutoff of 600 eV or four k-points moved an element's in r²SCAN by under 1% on average. No larger cell was tried, and no second code has repeated a film. Against seven measured couplings of Zn, Ga and O in crystalline oxides and hydroxides, r²SCAN's median miss was 20%, which misses our bar of 15%, LAK's 20% and HSE06's 18%. r²SCAN's were 20 to 26% too small at three Ga, 43% at the one Zn, and up to 17% too large at three O. With semicore potentials, which we tried afterwards, its median miss was 18%. We found none at In or H, or in a film."], "members": [{"note": "Its form is of a sort that in HSE06 is almost never as stable as charge +1, except in Ga-rich films with no In.", "r²SCAN": 0.275, "LAK": 0.275, "HSE06": 0.277}, {"note": "Its form leaves a lasting rearrangement of the film. Its form is of a sort that in HSE06 is almost never as stable as charge +1, except in Ga-rich films with no In.", "r²SCAN": 0.278, "LAK": 0.278, "HSE06": 0.279}, {"note": "Its form is shallow in r²SCAN, and may ionise in a larger cell. Its form leaves a lasting rearrangement of the film. Its form lies over another that a wider search found at its site. Its form is of a sort that in HSE06 is almost never as stable as charge +1, except in Ga-rich films with no In.", "r²SCAN": 0.258, "LAK": 0.257, "HSE06": 0.26}, {"note": "Its form is shallow in r²SCAN, and may ionise in a larger cell. Its form is of a sort that in HSE06 is almost never as stable as charge +1, except in Ga-rich films with no In.", "r²SCAN": 0.231, "LAK": 0.23, "HSE06": 0.232}, {"note": "Its form is shallow in r²SCAN, and may ionise in a larger cell. Its form lies over another that a wider search found at its site. Its form is of a sort that in HSE06 is almost never as stable as charge +1, except in Ga-rich films with no In.", "r²SCAN": 0.2, "LAK": 0.197, "HSE06": 0.2}, {"note": "Its form leaves a lasting rearrangement of the film. Its form lies over another that a wider search found at its site. Its form is of a sort that in HSE06 is almost never as stable as charge +1, except in Ga-rich films with no In.", "r²SCAN": 0.139, "LAK": 0.133, "HSE06": 0.138}, {"note": "Its form leaves a lasting rearrangement of the film. Its form lies over another that a wider search found at its site. Its form is of a sort that in HSE06 is almost never as stable as charge +1, except in Ga-rich films with no In.", "r²SCAN": 0.277, "LAK": 0.276, "HSE06": 0.278}, {"note": "Its form is shallow in r²SCAN, and may ionise in a larger cell. Its form is of a sort that in HSE06 is almost never as stable as charge +1, except in Ga-rich films with no In.", "r²SCAN": 0.257, "LAK": 0.256, "HSE06": 0.259}, {"note": "Its form is shallow in r²SCAN, and may ionise in a larger cell. Its form leaves a lasting rearrangement of the film. Its form is of a sort that in HSE06 is almost never as stable as charge +1, except in Ga-rich films with no In.", "r²SCAN": 0.253, "LAK": 0.253, "HSE06": 0.254}, {"note": "Its form is shallow in r²SCAN, and may ionise in a larger cell. Its form leaves a lasting rearrangement of the film. Its form is of a sort that in HSE06 is almost never as stable as charge +1, except in Ga-rich films with no In.", "r²SCAN": 0.292, "LAK": 0.293, "HSE06": 0.294}, {"note": "Its form is shallow in r²SCAN, and may ionise in a larger cell. Its form leaves a lasting rearrangement of the film. Its form is of a sort that in HSE06 is almost never as stable as charge +1, except in Ga-rich films with no In.", "r²SCAN": 0.279, "LAK": 0.279, "HSE06": 0.281}, {"note": "Its form is shallow in r²SCAN, and may ionise in a larger cell. Its form leaves a lasting rearrangement of the film. Its form is of a sort that in HSE06 is almost never as stable as charge +1, except in Ga-rich films with no In.", "r²SCAN": 0.235, "LAK": 0.234, "HSE06": 0.237}, {"note": "Its form is shallow in r²SCAN, and may ionise in a larger cell. Its form lies over another that a wider search found at its site. Its form is of a sort that in HSE06 is almost never as stable as charge +1, except in Ga-rich films with no In.", "r²SCAN": 0.183, "LAK": 0.179, "HSE06": 0.184}, {"note": "Its form is shallow in r²SCAN, and may ionise in a larger cell. Its form is of a sort that in HSE06 is almost never as stable as charge +1, except in Ga-rich films with no In.", "r²SCAN": 0.302, "LAK": 0.303, "HSE06": 0.304}, {"note": "Its form is shallow in r²SCAN, and may ionise in a larger cell. Its form is of a sort that in HSE06 is almost never as stable as charge +1, except in Ga-rich films with no In. Its form relaxes to another structure in HSE06.", "r²SCAN": 0.216, "LAK": 0.214, "HSE06": 0.217}, {"note": "Its form is shallow in r²SCAN, and may ionise in a larger cell. Its form leaves a lasting rearrangement of the film. Its form is of a sort that in HSE06 is almost never as stable as charge +1, except in Ga-rich films with no In.", "r²SCAN": 0.291, "LAK": 0.291, "HSE06": 0.293}, {"note": "Its form leaves a lasting rearrangement of the film. Its form lies over another that a wider search found at its site. Its form is of a sort that in HSE06 is almost never as stable as charge +1, except in Ga-rich films with no In.", "r²SCAN": 0.158, "LAK": 0.154, "HSE06": 0.158}, {"note": "Its form is shallow in r²SCAN, and may ionise in a larger cell. Its form lies over another that a wider search found at its site. Its form is of a sort that in HSE06 is almost never as stable as charge +1, except in Ga-rich films with no In.", "r²SCAN": 0.263, "LAK": 0.263, "HSE06": 0.264}, {"note": "Its form is shallow in r²SCAN, and may ionise in a larger cell. Its form is of a sort that in HSE06 is almost never as stable as charge +1, except in Ga-rich films with no In.", "r²SCAN": 0.274, "LAK": 0.275, "HSE06": 0.275}, {"note": "Its form is shallow in r²SCAN, and may ionise in a larger cell. Its form lies over another that a wider search found at its site. Its form is of a sort that in HSE06 is almost never as stable as charge +1, except in Ga-rich films with no In.", "r²SCAN": 0.276, "LAK": 0.275, "HSE06": 0.277}, {"note": "Its form is shallow in r²SCAN, and may ionise in a larger cell. Its form lies over another that a wider search found at its site. Its form is of a sort that in HSE06 is almost never as stable as charge +1, except in Ga-rich films with no In.", "r²SCAN": 0.254, "LAK": 0.253, "HSE06": 0.256}, {"note": "Its form is of a sort that in HSE06 is almost never as stable as charge +1, except in Ga-rich films with no In.", "r²SCAN": 0.248, "LAK": 0.247, "HSE06": 0.251}, {"note": "Its form is shallow in r²SCAN, and may ionise in a larger cell. Its form is of a sort that in HSE06 is almost never as stable as charge +1, except in Ga-rich films with no In.", "r²SCAN": 0.139, "LAK": 0.134, "HSE06": 0.139}, {"note": "Its form leaves a lasting rearrangement of the film. Its form lies over another that a wider search found at its site. Its form is of a sort that in HSE06 is almost never as stable as charge +1, except in Ga-rich films with no In.", "r²SCAN": 0.147, "LAK": 0.143, "HSE06": 0.148}, {"note": "Its form is of a sort that in HSE06 is almost never as stable as charge +1, except in Ga-rich films with no In.", "r²SCAN": 0.242, "HSE06": 0.243}, {"note": "Its form is shallow in r²SCAN, and may ionise in a larger cell. Its form lies over another that a wider search found at its site. Its form is of a sort that in HSE06 is almost never as stable as charge +1, except in Ga-rich films with no In.", "r²SCAN": 0.207, "LAK": 0.205, "HSE06": 0.208}, {"note": "Its form is shallow in r²SCAN, and may ionise in a larger cell. Its form is of a sort that in HSE06 is almost never as stable as charge +1, except in Ga-rich films with no In.", "r²SCAN": 0.251, "LAK": 0.251, "HSE06": 0.253}, {"note": "Its form is of a sort that in HSE06 is almost never as stable as charge +1, except in Ga-rich films with no In.", "r²SCAN": 0.177, "LAK": 0.174, "HSE06": 0.176}, {"note": "Its form leaves a lasting rearrangement of the film. Its form is of a sort that in HSE06 is almost never as stable as charge +1, except in Ga-rich films with no In.", "r²SCAN": 0.297, "LAK": 0.297, "HSE06": 0.299}, {"note": "Its form is shallow in r²SCAN, and may ionise in a larger cell. Its form lies over another that a wider search found at its site. Its form is of a sort that in HSE06 is almost never as stable as charge +1, except in Ga-rich films with no In.", "r²SCAN": 0.178, "LAK": 0.174, "HSE06": 0.179}, {"note": "Its form leaves a lasting rearrangement of the film. Its form lies over another that a wider search found at its site. Its form is of a sort that in HSE06 is almost never as stable as charge +1, except in Ga-rich films with no In.", "r²SCAN": 0.228, "LAK": 0.226, "HSE06": 0.23}, {"note": "Its form is shallow in r²SCAN, and may ionise in a larger cell. Its form is of a sort that in HSE06 is almost never as stable as charge +1, except in Ga-rich films with no In.", "r²SCAN": 0.29, "LAK": 0.29, "HSE06": 0.293}]}, {"quantity": "the size of ²H's C_Q at an H on metal at charge −1, in MHz", "methods_and_checks": ["Plane-wave PAW DFT in VASP 6.6.1, with the potentials In_d, Ga_d_GW, Zn, O and H, at 450 eV, in a periodic amorphous cell of about 72 metal atoms, made self-consistent at the one k-point (¼, ¼, ¼). Each run begins with a rough one in PBEsol, which in a charged cell gives a BRMIX warning, as it starts from neutral atoms. Every run is a single point at a structure that r²SCAN relaxed in our DFT code, in a cell that a learned potential had quenched. A defect's structure is a minimum from a search about one site. It needn't be the lowest there, nor its charge the stable one. The cell has one defect for about 100 O, and a uniform background cancels any charge. Its O are matched to the perfect film's by the least movement, which also names any vacant site, and a distance from the defect is from the nearest of that site and its H. r²SCAN and LAK are meta-GGAs, and HSE06 is a screened hybrid. A quadrupole coupling, as NMR sees it, is C_Q = eQV_zz/h, where V_zz is the largest principal value in size of the electric field gradient at the nucleus, with the atoms at rest and no spin. η is that tensor's asymmetry, from 0 to 1, and near 1 the sign of C_Q means little. Q is 2.85783 for ²H, −25.58 for ¹⁷O, 772 for ¹¹⁵In, 107 for ⁷¹Ga and 122 for ⁶⁷Zn, in mb (Pyykkö, Mol. Phys. 116, 1328, 2018), the last good to 8%. The cores are frozen, so their polarisation is left out. The atoms described are any H, any hydroxyl's O, the nearest metal to any H on metal and, where electrons are trapped, the nearby metal or pair of metals whose spheres gain most s electrons in r²SCAN. Beside an H, those must also match the metals that hold the electrons in our DFT code. If that leaves no O or no metal, the most changed one is added, which is that within 4 Å whose 1s level the defect moves most, up or down. In, Ga and Zn count as bonded to O within 2.65, 2.35 and 2.5 Å, and to H within 2.45, 2.2 and 2.25, and H to O within 1.3. Against PySCF's r²SCAN with all electrons in 11 small molecules, the gradients at In, Ga and Zn were on average 10 to 12% too small with the usual potentials, and 2 to 4% with semicore ones, which free the next s and p shells. With either they were about 4% too small at O, and 3% too large at H. In four cells of amorphous InGaZnO₄, semicore potentials raised In's by 10%, Ga's by 9% and Zn's by 4%. No value here is corrected for that. In five defects' cells with the usual potentials, a cutoff of 600 eV or four k-points moved an element's in r²SCAN by under 1% on average. No larger cell was tried, and no second code has repeated a film. Against seven measured couplings of Zn, Ga and O in crystalline oxides and hydroxides, r²SCAN's median miss was 20%, which misses our bar of 15%, LAK's 20% and HSE06's 18%. r²SCAN's were 20 to 26% too small at three Ga, 43% at the one Zn, and up to 17% too large at three O. With semicore potentials, which we tried afterwards, its median miss was 18%. We found none at In or H, or in a film."], "members": [{"note": "Its form lies over another that a wider search found at its site. Its form is of a sort that usually isn't the lowest at this charge."}, {"note": "Its form is of a sort that usually isn't the lowest at this charge.", "r²SCAN": 0.06, "LAK": 0.063, "HSE06": 0.06}, {"note": "Its form is of a sort that usually isn't the lowest at this charge.", "r²SCAN": 0.04, "LAK": 0.042, "HSE06": 0.041}, {"note": "Its form leaves a lasting rearrangement of the film. Its form is of a sort that usually isn't the lowest at this charge.", "r²SCAN": 0.063, "HSE06": 0.066}, {"note": "Its form is of a sort that usually isn't the lowest at this charge. Its form relaxes to another structure in HSE06.", "r²SCAN": 0.037, "LAK": 0.039, "HSE06": 0.038}, {"note": "Its form leaves a lasting rearrangement of the film. Its form is of a sort that usually isn't the lowest at this charge.", "r²SCAN": 0.058, "LAK": 0.06, "HSE06": 0.061}, {"note": "Its form leaves a lasting rearrangement of the film. Its form is of a sort that usually isn't the lowest at this charge.", "r²SCAN": 0.081, "LAK": 0.084, "HSE06": 0.082}, {"note": "Its form is of a sort that usually isn't the lowest at this charge.", "LAK": 0.068, "HSE06": 0.066}, {"note": "Its form leaves a lasting rearrangement of the film. Its form is of a sort that usually isn't the lowest at this charge.", "r²SCAN": 0.045, "LAK": 0.046, "HSE06": 0.046}, {"note": "Its form is of a sort that usually isn't the lowest at this charge.", "r²SCAN": 0.054, "LAK": 0.055, "HSE06": 0.057}, {"note": "Its form is of a sort that usually isn't the lowest at this charge.", "r²SCAN": 0.063, "LAK": 0.066}, {"note": "Its form leaves a lasting rearrangement of the film. Its form is of a sort that usually isn't the lowest at this charge.", "r²SCAN": 0.083, "LAK": 0.085, "HSE06": 0.085}, {"note": "Its form is of a sort that usually isn't the lowest at this charge.", "LAK": 0.067, "HSE06": 0.066}, {"note": "Its form is of a sort that usually isn't the lowest at this charge.", "r²SCAN": 0.067, "LAK": 0.07, "HSE06": 0.068}, {"note": "Its form is of a sort that usually isn't the lowest at this charge.", "r²SCAN": 0.053, "LAK": 0.056, "HSE06": 0.054}, {"note": "Its form is of a sort that usually isn't the lowest at this charge.", "r²SCAN": 0.052, "LAK": 0.054, "HSE06": 0.053}, {"note": "Its form is of a sort that usually isn't the lowest at this charge.", "r²SCAN": 0.037, "LAK": 0.038, "HSE06": 0.039}, {"note": "Its form is of a sort that usually isn't the lowest at this charge.", "r²SCAN": 0.049, "LAK": 0.051, "HSE06": 0.05}, {"note": "Its form is of a sort that usually isn't the lowest at this charge.", "r²SCAN": 0.063, "HSE06": 0.067}, {"note": "Its form is of a sort that usually isn't the lowest at this charge.", "r²SCAN": 0.079, "LAK": 0.082, "HSE06": 0.079}, {"note": "Its form is of a sort that usually isn't the lowest at this charge.", "r²SCAN": 0.057, "LAK": 0.059, "HSE06": 0.059}, {"note": "Its form leaves a lasting rearrangement of the film. Its form is of a sort that usually isn't the lowest at this charge.", "r²SCAN": 0.086, "LAK": 0.088, "HSE06": 0.088}, {"note": "Its form is of a sort that usually isn't the lowest at this charge.", "r²SCAN": 0.048, "LAK": 0.05, "HSE06": 0.049}, {"note": "Its form is of a sort that usually isn't the lowest at this charge.", "r²SCAN": 0.067, "LAK": 0.069, "HSE06": 0.07}, {"note": "Its form is of a sort that usually isn't the lowest at this charge.", "r²SCAN": 0.044, "LAK": 0.046, "HSE06": 0.045}, {"note": "Its form leaves a lasting rearrangement of the film. Its form is of a sort that usually isn't the lowest at this charge.", "r²SCAN": 0.068, "LAK": 0.071, "HSE06": 0.069}, {"note": "Its form is of a sort that usually isn't the lowest at this charge.", "r²SCAN": 0.039, "LAK": 0.04, "HSE06": 0.04}, {"note": "Its form leaves a lasting rearrangement of the film. Its form is of a sort that usually isn't the lowest at this charge.", "r²SCAN": 0.087, "LAK": 0.091, "HSE06": 0.087}, {"note": "Its form is of a sort that usually isn't the lowest at this charge.", "r²SCAN": 0.059, "LAK": 0.06}, {"note": "Its form leaves a lasting rearrangement of the film. Its form is of a sort that usually isn't the lowest at this charge.", "r²SCAN": 0.067, "LAK": 0.07, "HSE06": 0.069}, {"note": "Its form is of a sort that usually isn't the lowest at this charge.", "r²SCAN": 0.041, "LAK": 0.042, "HSE06": 0.042}, {"note": "Its form is of a sort that usually isn't the lowest at this charge.", "r²SCAN": 0.059, "LAK": 0.061, "HSE06": 0.06}]}, {"quantity": "the size of ¹¹⁵In's C_Q at a metal with a share of the trapped electrons at charge −1 (with two electrons trapped on metals), in MHz", "methods_and_checks": ["Plane-wave PAW DFT in VASP 6.6.1, with the potentials In_d, Ga_d_GW, Zn, O and H, at 450 eV, in a periodic amorphous cell of about 72 metal atoms, made self-consistent at the one k-point (¼, ¼, ¼). Each run begins with a rough one in PBEsol, which in a charged cell gives a BRMIX warning, as it starts from neutral atoms. Every run is a single point at a structure that r²SCAN relaxed in our DFT code, in a cell that a learned potential had quenched. A defect's structure is a minimum from a search about one site. It needn't be the lowest there, nor its charge the stable one. The cell has one defect for about 100 O, and a uniform background cancels any charge. Its O are matched to the perfect film's by the least movement, which also names any vacant site, and a distance from the defect is from the nearest of that site and its H. r²SCAN and LAK are meta-GGAs, and HSE06 is a screened hybrid. A quadrupole coupling, as NMR sees it, is C_Q = eQV_zz/h, where V_zz is the largest principal value in size of the electric field gradient at the nucleus, with the atoms at rest and no spin. η is that tensor's asymmetry, from 0 to 1, and near 1 the sign of C_Q means little. Q is 2.85783 for ²H, −25.58 for ¹⁷O, 772 for ¹¹⁵In, 107 for ⁷¹Ga and 122 for ⁶⁷Zn, in mb (Pyykkö, Mol. Phys. 116, 1328, 2018), the last good to 8%. The cores are frozen, so their polarisation is left out. The atoms described are any H, any hydroxyl's O, the nearest metal to any H on metal and, where electrons are trapped, the nearby metal or pair of metals whose spheres gain most s electrons in r²SCAN. Beside an H, those must also match the metals that hold the electrons in our DFT code. If that leaves no O or no metal, the most changed one is added, which is that within 4 Å whose 1s level the defect moves most, up or down. In, Ga and Zn count as bonded to O within 2.65, 2.35 and 2.5 Å, and to H within 2.45, 2.2 and 2.25, and H to O within 1.3. Against PySCF's r²SCAN with all electrons in 11 small molecules, the gradients at In, Ga and Zn were on average 10 to 12% too small with the usual potentials, and 2 to 4% with semicore ones, which free the next s and p shells. With either they were about 4% too small at O, and 3% too large at H. In four cells of amorphous InGaZnO₄, semicore potentials raised In's by 10%, Ga's by 9% and Zn's by 4%. No value here is corrected for that. In five defects' cells with the usual potentials, a cutoff of 600 eV or four k-points moved an element's in r²SCAN by under 1% on average. No larger cell was tried, and no second code has repeated a film. Against seven measured couplings of Zn, Ga and O in crystalline oxides and hydroxides, r²SCAN's median miss was 20%, which misses our bar of 15%, LAK's 20% and HSE06's 18%. r²SCAN's were 20 to 26% too small at three Ga, 43% at the one Zn, and up to 17% too large at three O. With semicore potentials, which we tried afterwards, its median miss was 18%. We found none at In or H, or in a film."], "members": [{"note": "Its form is of a sort that in HSE06 is almost never as stable as charge +1, except in Ga-rich films with no In.", "r²SCAN": 268.0, "LAK": 280.0, "HSE06": 282.0}, {"note": "Its form is of a sort that in HSE06 is almost never as stable as charge +1, except in Ga-rich films with no In.", "r²SCAN": 234.0, "LAK": 253.0, "HSE06": 247.0}, {"member": "cell 1, site 157, In 12 (5 O)", "note": "Its form leaves a lasting rearrangement of the film. Its form is of a sort that in HSE06 is almost never as stable as charge +1, except in Ga-rich films with no In.", "r²SCAN": 208.0, "LAK": 214.0, "HSE06": 220.0}, {"member": "cell 1, site 157, In 7 (4 O)", "note": "Its form leaves a lasting rearrangement of the film. Its form is of a sort that in HSE06 is almost never as stable as charge +1, except in Ga-rich films with no In.", "r²SCAN": 266.0, "LAK": 281.0, "HSE06": 284.0}, {"member": "cell 1, site 159, In 13 (4 O)", "note": "Its form is shallow in r²SCAN, and may ionise in a larger cell. Its form leaves a lasting rearrangement of the film. Its form lies over another that a wider search found at its site. Its form is of a sort that in HSE06 is almost never as stable as charge +1, except in Ga-rich films with no In.", "r²SCAN": 263.0, "LAK": 277.0, "HSE06": 282.0}, {"member": "cell 1, site 159, In 33 (5 O)", "note": "Its form is shallow in r²SCAN, and may ionise in a larger cell. Its form leaves a lasting rearrangement of the film. Its form lies over another that a wider search found at its site. Its form is of a sort that in HSE06 is almost never as stable as charge +1, except in Ga-rich films with no In.", "r²SCAN": 165.0, "LAK": 172.0, "HSE06": 178.0}, {"member": "cell 1, site 94, In 17 (4 O)", "note": "Its form is shallow in r²SCAN, and may ionise in a larger cell. Its form is of a sort that in HSE06 is almost never as stable as charge +1, except in Ga-rich films with no In.", "r²SCAN": 379.0, "LAK": 383.0, "HSE06": 400.0}, {"member": "cell 1, site 94, In 23 (4 O)", "note": "Its form is shallow in r²SCAN, and may ionise in a larger cell. Its form is of a sort that in HSE06 is almost never as stable as charge +1, except in Ga-rich films with no In.", "r²SCAN": 288.0, "LAK": 298.0, "HSE06": 309.0}, {"member": "cell 2, site 109, In 35 (3 O)", "note": "Its form is shallow in r²SCAN, and may ionise in a larger cell. Its form lies over another that a wider search found at its site. Its form is of a sort that in HSE06 is almost never as stable as charge +1, except in Ga-rich films with no In.", "r²SCAN": 292.0, "LAK": 305.0, "HSE06": 311.0}, {"member": "cell 2, site 113, In 24 (5 O)", "note": "Its form leaves a lasting rearrangement of the film. Its form lies over another that a wider search found at its site. Its form is of a sort that in HSE06 is almost never as stable as charge +1, except in Ga-rich films with no In.", "r²SCAN": 260.0, "LAK": 270.0, "HSE06": 275.0}, {"member": "cell 2, site 113, In 3 (4 O)", "note": "Its form leaves a lasting rearrangement of the film. Its form lies over another that a wider search found at its site. Its form is of a sort that in HSE06 is almost never as stable as charge +1, except in Ga-rich films with no In.", "r²SCAN": 301.0, "LAK": 314.0, "HSE06": 321.0}, {"member": "cell 2, site 170, In 23 (4 O)", "note": "Its form leaves a lasting rearrangement of the film. Its form lies over another that a wider search found at its site. Its form is of a sort that in HSE06 is almost never as stable as charge +1, except in Ga-rich films with no In.", "r²SCAN": 176.0, "LAK": 183.0, "HSE06": 187.0}, {"member": "cell 2, site 170, In 8 (4 O)", "note": "Its form leaves a lasting rearrangement of the film. Its form lies over another that a wider search found at its site. Its form is of a sort that in HSE06 is almost never as stable as charge +1, except in Ga-rich films with no In.", "r²SCAN": 188.0, "LAK": 191.0, "HSE06": 200.0}, {"member": "cell 2, site 82, In 1 (4 O)", "note": "Its form is shallow in r²SCAN, and may ionise in a larger cell. Its form is of a sort that in HSE06 is almost never as stable as charge +1, except in Ga-rich films with no In.", "r²SCAN": 303.0, "LAK": 320.0, "HSE06": 333.0}, {"member": "cell 2, site 82, In 10 (6 O)", "note": "Its form is shallow in r²SCAN, and may ionise in a larger cell. Its form is of a sort that in HSE06 is almost never as stable as charge +1, except in Ga-rich films with no In.", "r²SCAN": 177.0, "LAK": 180.0, "HSE06": 189.0}, {"member": "cell 3, site 118, In 1 (4 O)", "note": "Its form is shallow in r²SCAN, and may ionise in a larger cell. Its form leaves a lasting rearrangement of the film. Its form is of a sort that in HSE06 is almost never as stable as charge +1, except in Ga-rich films with no In.", "r²SCAN": 182.0, "LAK": 184.0, "HSE06": 194.0}, {"member": "cell 3, site 118, In 29 (4 O)", "note": "Its form is shallow in r²SCAN, and may ionise in a larger cell. Its form leaves a lasting rearrangement of the film. Its form is of a sort that in HSE06 is almost never as stable as charge +1, except in Ga-rich films with no In.", "r²SCAN": 342.0, "LAK": 355.0, "HSE06": 363.0}, {"member": "cell 3, site 121, In 11 (5 O)", "note": "Its form is shallow in r²SCAN, and may ionise in a larger cell. Its form leaves a lasting rearrangement of the film. Its form is of a sort that in HSE06 is almost never as stable as charge +1, except in Ga-rich films with no In.", "r²SCAN": 199.0, "LAK": 210.0, "HSE06": 217.0}, {"member": "cell 3, site 121, In 24 (5 O)", "note": "Its form is shallow in r²SCAN, and may ionise in a larger cell. Its form leaves a lasting rearrangement of the film. Its form is of a sort that in HSE06 is almost never as stable as charge +1, except in Ga-rich films with no In.", "r²SCAN": 217.0, "LAK": 204.0, "HSE06": 221.0}, {"member": "cell 3, site 129, In 16 (5 O)", "note": "Its form is shallow in r²SCAN, and may ionise in a larger cell. Its form leaves a lasting rearrangement of the film. Its form is of a sort that in HSE06 is almost never as stable as charge +1, except in Ga-rich films with no In.", "r²SCAN": 231.0, "LAK": 237.0, "HSE06": 245.0}, {"member": "cell 3, site 129, In 28 (4 O)", "note": "Its form is shallow in r²SCAN, and may ionise in a larger cell. Its form leaves a lasting rearrangement of the film. Its form is of a sort that in HSE06 is almost never as stable as charge +1, except in Ga-rich films with no In.", "r²SCAN": 219.0, "LAK": 226.0, "HSE06": 234.0}, {"member": "cell 3, site 141, In 16 (4 O)", "note": "Its form is shallow in r²SCAN, and may ionise in a larger cell. Its form leaves a lasting rearrangement of the film. Its form is of a sort that in HSE06 is almost never as stable as charge +1, except in Ga-rich films with no In.", "r²SCAN": 132.0, "LAK": 140.0, "HSE06": 144.0}, {"member": "cell 3, site 141, In 28 (5 O)", "note": "Its form is shallow in r²SCAN, and may ionise in a larger cell. Its form leaves a lasting rearrangement of the film. Its form is of a sort that in HSE06 is almost never as stable as charge +1, except in Ga-rich films with no In.", "r²SCAN": 206.0, "LAK": 213.0, "HSE06": 220.0}, {"member": "cell 4, site 122, In 14 (4 O)", "note": "Its form is shallow in r²SCAN, and may ionise in a larger cell. Its form lies over another that a wider search found at its site. Its form is of a sort that in HSE06 is almost never as stable as charge +1, except in Ga-rich films with no In.", "r²SCAN": 242.0, "LAK": 247.0, "HSE06": 259.0}, {"member": "cell 4, site 166, In 6 (3 O)", "note": "Its form is shallow in r²SCAN, and may ionise in a larger cell. Its form is of a sort that in HSE06 is almost never as stable as charge +1, except in Ga-rich films with no In.", "r²SCAN": 313.0, "LAK": 321.0, "HSE06": 335.0}, {"member": "cell 5, site 109, In 13 (5 O)", "note": "Its form leaves a lasting rearrangement of the film. Its form lies over another that a wider search found at its site. Its form is of a sort that in HSE06 is almost never as stable as charge +1, except in Ga-rich films with no In.", "r²SCAN": 95.0, "LAK": 103.0, "HSE06": 103.0}, {"member": "cell 5, site 109, In 26 (3 O)", "note": "Its form leaves a lasting rearrangement of the film. Its form lies over another that a wider search found at its site. Its form is of a sort that in HSE06 is almost never as stable as charge +1, except in Ga-rich films with no In.", "r²SCAN": 338.0, "LAK": 353.0, "HSE06": 359.0}, {"member": "cell 5, site 110, In 26 (4 O)", "note": "Its form is shallow in r²SCAN, and may ionise in a larger cell. Its form lies over another that a wider search found at its site. Its form is of a sort that in HSE06 is almost never as stable as charge +1, except in Ga-rich films with no In.", "r²SCAN": 121.0, "LAK": 117.0, "HSE06": 122.0}, {"member": "cell 5, site 110, In 5 (3 O)", "note": "Its form is shallow in r²SCAN, and may ionise in a larger cell. Its form lies over another that a wider search found at its site. Its form is of a sort that in HSE06 is almost never as stable as charge +1, except in Ga-rich films with no In.", "r²SCAN": 129.0, "LAK": 137.0, "HSE06": 140.0}, {"member": "cell 5, site 117, In 5 (3 O)", "note": "Its form is shallow in r²SCAN, and may ionise in a larger cell. Its form is of a sort that in HSE06 is almost never as stable as charge +1, except in Ga-rich films with no In.", "r²SCAN": 158.0, "LAK": 169.0}, {"member": "cell 6, site 108, In 34 (3 O)", "note": "Its form is shallow in r²SCAN, and may ionise in a larger cell. Its form lies over another that a wider search found at its site. Its form is of a sort that in HSE06 is almost never as stable as charge +1, except in Ga-rich films with no In.", "r²SCAN": 203.0, "LAK": 217.0, "HSE06": 220.0}, {"member": "cell 6, site 118, In 27 (4 O)", "note": "Its form is of a sort that in HSE06 is almost never as stable as charge +1, except in Ga-rich films with no In.", "r²SCAN": 278.0, "LAK": 283.0, "HSE06": 292.0}, {"member": "cell 6, site 150, In 24 (4 O)", "note": "Its form is shallow in r²SCAN, and may ionise in a larger cell. Its form is of a sort that in HSE06 is almost never as stable as charge +1, except in Ga-rich films with no In.", "r²SCAN": 231.0, "LAK": 245.0, "HSE06": 253.0}, {"member": "cell 6, site 150, In 25 (5 O)", "note": "Its form is shallow in r²SCAN, and may ionise in a larger cell. Its form is of a sort that in HSE06 is almost never as stable as charge +1, except in Ga-rich films with no In.", "r²SCAN": 264.0, "LAK": 281.0, "HSE06": 285.0}, {"member": "cell 6, site 85, In 4 (4 O)", "note": "Its form leaves a lasting rearrangement of the film. Its form lies over another that a wider search found at its site. Its form is of a sort that in HSE06 is almost never as stable as charge +1, except in Ga-rich films with no In.", "r²SCAN": 196.0, "LAK": 201.0, "HSE06": 206.0}, {"member": "cell 7, site 111, In 4 (3 O)", "note": "Its form is of a sort that in HSE06 is almost never as stable as charge +1, except in Ga-rich films with no In.", "r²SCAN": 425.0, "LAK": 437.0, "HSE06": 451.0}, {"member": "cell 7, site 76, In 31 (3 O)", "note": "Its form is shallow in r²SCAN, and may ionise in a larger cell. Its form lies over another that a wider search found at its site. Its form is of a sort that in HSE06 is almost never as stable as charge +1, except in Ga-rich films with no In.", "r²SCAN": 330.0, "LAK": 330.0, "HSE06": 346.0}, {"member": "cell 7, site 78, In 20 (4 O)", "note": "Its form is shallow in r²SCAN, and may ionise in a larger cell. Its form is of a sort that in HSE06 is almost never as stable as charge +1, except in Ga-rich films with no In.", "r²SCAN": 300.0, "LAK": 310.0, "HSE06": 325.0}, {"member": "cell 7, site 80, In 4 (3 O)", "note": "Its form is of a sort that in HSE06 is almost never as stable as charge +1, except in Ga-rich films with no In.", "r²SCAN": 422.0, "LAK": 434.0, "HSE06": 448.0}, {"member": "cell 8, site 107, In 31 (4 O)", "note": "Its form leaves a lasting rearrangement of the film. Its form is of a sort that in HSE06 is almost never as stable as charge +1, except in Ga-rich films with no In.", "r²SCAN": 372.0, "LAK": 374.0, "HSE06": 389.0}, {"member": "cell 8, site 107, In 33 (4 O)", "note": "Its form leaves a lasting rearrangement of the film. Its form is of a sort that in HSE06 is almost never as stable as charge +1, except in Ga-rich films with no In.", "r²SCAN": 455.0, "LAK": 454.0, "HSE06": 475.0}, {"member": "cell 8, site 126, In 2 (6 O)", "note": "Its form is shallow in r²SCAN, and may ionise in a larger cell. Its form lies over another that a wider search found at its site. Its form is of a sort that in HSE06 is almost never as stable as charge +1, except in Ga-rich films with no In.", "r²SCAN": 238.0, "LAK": 244.0, "HSE06": 255.0}, {"member": "cell 8, site 126, In 9 (5 O)", "note": "Its form is shallow in r²SCAN, and may ionise in a larger cell. Its form lies over another that a wider search found at its site. Its form is of a sort that in HSE06 is almost never as stable as charge +1, except in Ga-rich films with no In.", "r²SCAN": 142.0, "LAK": 133.0, "HSE06": 145.0}, {"member": "cell 8, site 129, In 7 (4 O)", "note": "Its form leaves a lasting rearrangement of the film. Its form lies over another that a wider search found at its site. Its form is of a sort that in HSE06 is almost never as stable as charge +1, except in Ga-rich films with no In.", "r²SCAN": 234.0, "LAK": 250.0, "HSE06": 252.0}, {"member": "cell 8, site 85, In 10 (4 O)", "note": "Its form is shallow in r²SCAN, and may ionise in a larger cell. Its form is of a sort that in HSE06 is almost never as stable as charge +1, except in Ga-rich films with no In.", "r²SCAN": 328.0, "LAK": 328.0, "HSE06": 342.0}]}, {"quantity": "the size of ¹¹⁵In's C_Q at the most changed metal within 4 Å at charge +1, in MHz", "methods_and_checks": ["Plane-wave PAW DFT in VASP 6.6.1, with the potentials In_d, Ga_d_GW, Zn, O and H, at 450 eV, in a periodic amorphous cell of about 72 metal atoms, made self-consistent at the one k-point (¼, ¼, ¼). Each run begins with a rough one in PBEsol, which in a charged cell gives a BRMIX warning, as it starts from neutral atoms. Every run is a single point at a structure that r²SCAN relaxed in our DFT code, in a cell that a learned potential had quenched. A defect's structure is a minimum from a search about one site. It needn't be the lowest there, nor its charge the stable one. The cell has one defect for about 100 O, and a uniform background cancels any charge. Its O are matched to the perfect film's by the least movement, which also names any vacant site, and a distance from the defect is from the nearest of that site and its H. r²SCAN and LAK are meta-GGAs, and HSE06 is a screened hybrid. A quadrupole coupling, as NMR sees it, is C_Q = eQV_zz/h, where V_zz is the largest principal value in size of the electric field gradient at the nucleus, with the atoms at rest and no spin. η is that tensor's asymmetry, from 0 to 1, and near 1 the sign of C_Q means little. Q is 2.85783 for ²H, −25.58 for ¹⁷O, 772 for ¹¹⁵In, 107 for ⁷¹Ga and 122 for ⁶⁷Zn, in mb (Pyykkö, Mol. Phys. 116, 1328, 2018), the last good to 8%. The cores are frozen, so their polarisation is left out. The atoms described are any H, any hydroxyl's O, the nearest metal to any H on metal and, where electrons are trapped, the nearby metal or pair of metals whose spheres gain most s electrons in r²SCAN. Beside an H, those must also match the metals that hold the electrons in our DFT code. If that leaves no O or no metal, the most changed one is added, which is that within 4 Å whose 1s level the defect moves most, up or down. In, Ga and Zn count as bonded to O within 2.65, 2.35 and 2.5 Å, and to H within 2.45, 2.2 and 2.25, and H to O within 1.3. Against PySCF's r²SCAN with all electrons in 11 small molecules, the gradients at In, Ga and Zn were on average 10 to 12% too small with the usual potentials, and 2 to 4% with semicore ones, which free the next s and p shells. With either they were about 4% too small at O, and 3% too large at H. In four cells of amorphous InGaZnO₄, semicore potentials raised In's by 10%, Ga's by 9% and Zn's by 4%. No value here is corrected for that. In five defects' cells with the usual potentials, a cutoff of 600 eV or four k-points moved an element's in r²SCAN by under 1% on average. No larger cell was tried, and no second code has repeated a film. Against seven measured couplings of Zn, Ga and O in crystalline oxides and hydroxides, r²SCAN's median miss was 20%, which misses our bar of 15%, LAK's 20% and HSE06's 18%. r²SCAN's were 20 to 26% too small at three Ga, 43% at the one Zn, and up to 17% too large at three O. With semicore potentials, which we tried afterwards, its median miss was 18%. We found none at In or H, or in a film."], "members": [{"r²SCAN": 295.0, "LAK": 294.0, "HSE06": 311.0}, {"member": "cell 1, site 157, In 10 (6 O)", "note": "Its form leaves a lasting rearrangement of the film.", "r²SCAN": 366.0, "LAK": 363.0, "HSE06": 383.0}, {"member": "cell 2, site 113, In 14 (5 O)", "note": "Its form leaves a lasting rearrangement of the film.", "r²SCAN": 108.0, "LAK": 106.0, "HSE06": 112.0}, {"member": "cell 2, site 170, In 28 (4 O)", "r²SCAN": 347.0, "LAK": 343.0, "HSE06": 367.0}, {"member": "cell 3, site 121, In 34 (6 O)", "r²SCAN": 299.0, "LAK": 298.0, "HSE06": 313.0}, {"member": "cell 3, site 129, In 20 (6 O)", "r²SCAN": 230.0, "LAK": 228.0, "HSE06": 241.0}, {"member": "cell 5, site 109, In 13 (5 O)", "r²SCAN": 266.0, "LAK": 262.0, "HSE06": 280.0}, {"member": "cell 6, site 85, In 20 (6 O)", "r²SCAN": 230.0, "LAK": 229.0, "HSE06": 240.0}, {"member": "cell 7, site 80, In 6 (6 O)", "r²SCAN": 237.0, "LAK": 236.0, "HSE06": 248.0}, {"member": "cell 8, site 107, In 32 (4 O)", "r²SCAN": 408.0, "LAK": 403.0, "HSE06": 431.0}, {"member": "cell 8, site 126, In 12 (6 O)", "r²SCAN": 109.0, "LAK": 108.0, "HSE06": 113.0}, {"member": "cell 8, site 85, In 25 (6 O)", "r²SCAN": 184.0, "LAK": 180.0, "HSE06": 192.0}], "agreement": {"margin": 2.0, "all methods": {"on_each_member's_sign": {"agree": 12, "disagree": 0}, "on_each_pair's_order": {"agree": 63, "disagree": 0, "too_close_to_tell": 3}}, "LAK against r²SCAN": {"on_each_member's_sign": {"agree": 12, "disagree": 0}, "on_each_pair's_order": {"disagree": 0, "too_close_to_tell": 2}, "mean_difference": -2.42, "mean_absolute_difference_as_percent_of_the_mean_size": 0.9, "mean_absolute_difference_in_changes_between_members_as_percent_of_their_mean_size": 1.5}, "HSE06 against r²SCAN": {"on_each_member's_sign": {"agree": 12, "disagree": 0}, "on_each_pair's_order": {"agree": 63, "disagree": 0, "too_close_to_tell": 3}, "mean_difference": 12.7, "mean_absolute_difference_as_percent_of_the_mean_size": 4.9}}}, {"quantity": "the size of ¹⁷O's C_Q at a hydroxyl's O at charge −1 (with two electrons trapped on metals), in MHz", "methods_and_checks": ["Plane-wave PAW DFT in VASP 6.6.1, with the potentials In_d, Ga_d_GW, Zn, O and H, at 450 eV, in a periodic amorphous cell of about 72 metal atoms, made self-consistent at the one k-point (¼, ¼, ¼). Each run begins with a rough one in PBEsol, which in a charged cell gives a BRMIX warning, as it starts from neutral atoms. Every run is a single point at a structure that r²SCAN relaxed in our DFT code, in a cell that a learned potential had quenched. A defect's structure is a minimum from a search about one site. It needn't be the lowest there, nor its charge the stable one. The cell has one defect for about 100 O, and a uniform background cancels any charge. Its O are matched to the perfect film's by the least movement, which also names any vacant site, and a distance from the defect is from the nearest of that site and its H. r²SCAN and LAK are meta-GGAs, and HSE06 is a screened hybrid. A quadrupole coupling, as NMR sees it, is C_Q = eQV_zz/h, where V_zz is the largest principal value in size of the electric field gradient at the nucleus, with the atoms at rest and no spin. η is that tensor's asymmetry, from 0 to 1, and near 1 the sign of C_Q means little. Q is 2.85783 for ²H, −25.58 for ¹⁷O, 772 for ¹¹⁵In, 107 for ⁷¹Ga and 122 for ⁶⁷Zn, in mb (Pyykkö, Mol. Phys. 116, 1328, 2018), the last good to 8%. The cores are frozen, so their polarisation is left out. The atoms described are any H, any hydroxyl's O, the nearest metal to any H on metal and, where electrons are trapped, the nearby metal or pair of metals whose spheres gain most s electrons in r²SCAN. Beside an H, those must also match the metals that hold the electrons in our DFT code. If that leaves no O or no metal, the most changed one is added, which is that within 4 Å whose 1s level the defect moves most, up or down. In, Ga and Zn count as bonded to O within 2.65, 2.35 and 2.5 Å, and to H within 2.45, 2.2 and 2.25, and H to O within 1.3. Against PySCF's r²SCAN with all electrons in 11 small molecules, the gradients at In, Ga and Zn were on average 10 to 12% too small with the usual potentials, and 2 to 4% with semicore ones, which free the next s and p shells. With either they were about 4% too small at O, and 3% too large at H. In four cells of amorphous InGaZnO₄, semicore potentials raised In's by 10%, Ga's by 9% and Zn's by 4%. No value here is corrected for that. In five defects' cells with the usual potentials, a cutoff of 600 eV or four k-points moved an element's in r²SCAN by under 1% on average. No larger cell was tried, and no second code has repeated a film. Against seven measured couplings of Zn, Ga and O in crystalline oxides and hydroxides, r²SCAN's median miss was 20%, which misses our bar of 15%, LAK's 20% and HSE06's 18%. r²SCAN's were 20 to 26% too small at three Ga, 43% at the one Zn, and up to 17% too large at three O. With semicore potentials, which we tried afterwards, its median miss was 18%. We found none at In or H, or in a film."], "members": [{"note": "Its form is of a sort that in HSE06 is almost never as stable as charge +1, except in Ga-rich films with no In.", "r²SCAN": 6.06, "LAK": 6.39, "HSE06": 6.11}, {"member": "cell 1, site 157, O 151 (InGaZn)", "note": "Its form leaves a lasting rearrangement of the film. Its form is of a sort that in HSE06 is almost never as stable as charge +1, except in Ga-rich films with no In.", "LAK": 6.48, "HSE06": 6.22}, {"member": "cell 1, site 159, O 114 (In3Zn)", "note": "Its form is shallow in r²SCAN, and may ionise in a larger cell. Its form leaves a lasting rearrangement of the film. Its form lies over another that a wider search found at its site. Its form is of a sort that in HSE06 is almost never as stable as charge +1, except in Ga-rich films with no In.", "r²SCAN": 6.04, "LAK": 6.37, "HSE06": 6.04}, {"member": "cell 1, site 94, O 87 (In2)", "note": "Its form is shallow in r²SCAN, and may ionise in a larger cell. Its form is of a sort that in HSE06 is almost never as stable as charge +1, except in Ga-rich films with no In.", "r²SCAN": 5.99, "LAK": 5.76, "HSE06": 6.21}, {"member": "cell 2, site 109, O 127 (In2Ga)", "note": "Its form is shallow in r²SCAN, and may ionise in a larger cell. Its form lies over another that a wider search found at its site. Its form is of a sort that in HSE06 is almost never as stable as charge +1, except in Ga-rich films with no In.", "r²SCAN": 4.43, "LAK": 4.77, "HSE06": 4.39}, {"member": "cell 2, site 113, O 135 (In2Ga)", "note": "Its form leaves a lasting rearrangement of the film. Its form lies over another that a wider search found at its site. Its form is of a sort that in HSE06 is almost never as stable as charge +1, except in Ga-rich films with no In.", "r²SCAN": 4.27, "LAK": 4.28, "HSE06": 4.36}, {"member": "cell 2, site 170, O 132 (InGa)", "note": "Its form leaves a lasting rearrangement of the film. Its form lies over another that a wider search found at its site. Its form is of a sort that in HSE06 is almost never as stable as charge +1, except in Ga-rich films with no In.", "r²SCAN": 6.38, "LAK": 6.58, "HSE06": 6.44}, {"member": "cell 2, site 82, O 82 (In2Zn)", "note": "Its form is shallow in r²SCAN, and may ionise in a larger cell. Its form is of a sort that in HSE06 is almost never as stable as charge +1, except in Ga-rich films with no In.", "r²SCAN": 5.1, "LAK": 5.42, "HSE06": 5.14}, {"member": "cell 3, site 118, O 161 (InGa)", "note": "Its form is shallow in r²SCAN, and may ionise in a larger cell. Its form leaves a lasting rearrangement of the film. Its form is of a sort that in HSE06 is almost never as stable as charge +1, except in Ga-rich films with no In.", "r²SCAN": 6.94, "LAK": 6.84, "HSE06": 7.03}, {"member": "cell 3, site 121, O 101 (In2Ga)", "note": "Its form is shallow in r²SCAN, and may ionise in a larger cell. Its form leaves a lasting rearrangement of the film. Its form is of a sort that in HSE06 is almost never as stable as charge +1, except in Ga-rich films with no In.", "r²SCAN": 6.73, "LAK": 7.04, "HSE06": 6.67}, {"note": "Its form is shallow in r²SCAN, and may ionise in a larger cell. Its form leaves a lasting rearrangement of the film. Its form is of a sort that in HSE06 is almost never as stable as charge +1, except in Ga-rich films with no In.", "r²SCAN": 6.24, "LAK": 6.53, "HSE06": 6.23}, {"member": "cell 3, site 141, O 149 (In2Ga)", "note": "Its form is shallow in r²SCAN, and may ionise in a larger cell. Its form leaves a lasting rearrangement of the film. Its form is of a sort that in HSE06 is almost never as stable as charge +1, except in Ga-rich films with no In.", "r²SCAN": 5.06, "LAK": 5.36, "HSE06": 5.05}, {"member": "cell 4, site 122, O 136 (In2)", "note": "Its form is shallow in r²SCAN, and may ionise in a larger cell. Its form lies over another that a wider search found at its site. Its form is of a sort that in HSE06 is almost never as stable as charge +1, except in Ga-rich films with no In.", "r²SCAN": 5.1, "LAK": 5.06, "HSE06": 5.36}, {"member": "cell 4, site 166, O 142 (In2Zn)", "note": "Its form is shallow in r²SCAN, and may ionise in a larger cell. Its form is of a sort that in HSE06 is almost never as stable as charge +1, except in Ga-rich films with no In.", "r²SCAN": 7.07, "LAK": 7.46, "HSE06": 7.02}, {"member": "cell 4, site 167, O 121 (InZn2)", "note": "Its form is shallow in r²SCAN, and may ionise in a larger cell. Its form is of a sort that in HSE06 is almost never as stable as charge +1, except in Ga-rich films with no In. Its form relaxes to another structure in HSE06.", "r²SCAN": 4.43, "LAK": 4.81, "HSE06": 4.52}, {"member": "cell 4, site 78, O 126 (InGa)", "note": "Its form is shallow in r²SCAN, and may ionise in a larger cell. Its form leaves a lasting rearrangement of the film. Its form is of a sort that in HSE06 is almost never as stable as charge +1, except in Ga-rich films with no In.", "r²SCAN": 6.96, "LAK": 6.87, "HSE06": 7.15}, {"member": "cell 5, site 109, O 124 (In2Ga)", "note": "Its form leaves a lasting rearrangement of the film. Its form lies over another that a wider search found at its site. Its form is of a sort that in HSE06 is almost never as stable as charge +1, except in Ga-rich films with no In.", "r²SCAN": 5.17, "LAK": 5.38, "HSE06": 5.22}, {"member": "cell 5, site 110, O 151 (InGa)", "note": "Its form is shallow in r²SCAN, and may ionise in a larger cell. Its form lies over another that a wider search found at its site. Its form is of a sort that in HSE06 is almost never as stable as charge +1, except in Ga-rich films with no In.", "r²SCAN": 6.01, "LAK": 6.0}, {"member": "cell 5, site 117, O 113 (In2Ga)", "note": "Its form is shallow in r²SCAN, and may ionise in a larger cell. Its form is of a sort that in HSE06 is almost never as stable as charge +1, except in Ga-rich films with no In.", "r²SCAN": 6.52, "LAK": 6.76, "HSE06": 6.47}, {"member": "cell 5, site 73, O 77 (In3)", "note": "Its form is shallow in r²SCAN, and may ionise in a larger cell. Its form lies over another that a wider search found at its site. Its form is of a sort that in HSE06 is almost never as stable as charge +1, except in Ga-rich films with no In.", "r²SCAN": 5.16, "LAK": 5.5, "HSE06": 5.07}, {"member": "cell 6, site 108, O 72 (In2Ga)", "note": "Its form is shallow in r²SCAN, and may ionise in a larger cell. Its form lies over another that a wider search found at its site. Its form is of a sort that in HSE06 is almost never as stable as charge +1, except in Ga-rich films with no In.", "r²SCAN": 5.72, "HSE06": 5.71}, {"member": "cell 6, site 118, O 92 (In2Zn)", "note": "Its form is of a sort that in HSE06 is almost never as stable as charge +1, except in Ga-rich films with no In.", "r²SCAN": 4.83, "LAK": 5.25, "HSE06": 4.8}, {"member": "cell 6, site 150, O 106 (InGa)", "note": "Its form is shallow in r²SCAN, and may ionise in a larger cell. Its form is of a sort that in HSE06 is almost never as stable as charge +1, except in Ga-rich films with no In.", "r²SCAN": 4.26, "LAK": 4.17, "HSE06": 4.39}, {"member": "cell 6, site 85, O 122 (InGa2)", "note": "Its form leaves a lasting rearrangement of the film. Its form lies over another that a wider search found at its site. Its form is of a sort that in HSE06 is almost never as stable as charge +1, except in Ga-rich films with no In.", "r²SCAN": 3.32, "LAK": 3.68, "HSE06": 3.3}, {"member": "cell 7, site 111, O 163 (In2Ga)", "note": "Its form is of a sort that in HSE06 is almost never as stable as charge +1, except in Ga-rich films with no In.", "r²SCAN": 5.76, "LAK": 6.07, "HSE06": 5.73}, {"member": "cell 7, site 76, O 76 (In3)", "note": "Its form is shallow in r²SCAN, and may ionise in a larger cell. Its form lies over another that a wider search found at its site. Its form is of a sort that in HSE06 is almost never as stable as charge +1, except in Ga-rich films with no In.", "r²SCAN": 4.35, "LAK": 4.75, "HSE06": 4.36}, {"member": "cell 7, site 78, O 112 (Ga2Zn)", "note": "Its form is shallow in r²SCAN, and may ionise in a larger cell. Its form is of a sort that in HSE06 is almost never as stable as charge +1, except in Ga-rich films with no In.", "r²SCAN": 4.74, "LAK": 5.07, "HSE06": 4.76}, {"member": "cell 7, site 80, O 91 (In2Ga)", "note": "Its form is of a sort that in HSE06 is almost never as stable as charge +1, except in Ga-rich films with no In.", "r²SCAN": 4.34, "LAK": 4.3, "HSE06": 4.44}, {"member": "cell 8, site 107, O 104 (Zn3)", "note": "Its form leaves a lasting rearrangement of the film. Its form is of a sort that in HSE06 is almost never as stable as charge +1, except in Ga-rich films with no In.", "r²SCAN": 6.44, "LAK": 6.77, "HSE06": 6.48}, {"member": "cell 8, site 126, O 142 (InGaZn)", "note": "Its form is shallow in r²SCAN, and may ionise in a larger cell. Its form lies over another that a wider search found at its site. Its form is of a sort that in HSE06 is almost never as stable as charge +1, except in Ga-rich films with no In.", "r²SCAN": 4.24, "LAK": 4.25, "HSE06": 4.29}, {"member": "cell 8, site 129, O 170 (Ga2)", "note": "Its form leaves a lasting rearrangement of the film. Its form lies over another that a wider search found at its site. Its form is of a sort that in HSE06 is almost never as stable as charge +1, except in Ga-rich films with no In.", "r²SCAN": 5.52, "LAK": 5.8, "HSE06": 5.56}, {"member": "cell 8, site 85, O 157 (In3)", "note": "Its form is shallow in r²SCAN, and may ionise in a larger cell. Its form is of a sort that in HSE06 is almost never as stable as charge +1, except in Ga-rich films with no In.", "r²SCAN": 6.66, "LAK": 7.08, "HSE06": 6.65}]}, {"quantity": "the size of ¹⁷O's C_Q at a hydroxyl's O at charge +1, in MHz", "methods_and_checks": ["Plane-wave PAW DFT in VASP 6.6.1, with the potentials In_d, Ga_d_GW, Zn, O and H, at 450 eV, in a periodic amorphous cell of about 72 metal atoms, made self-consistent at the one k-point (¼, ¼, ¼). Each run begins with a rough one in PBEsol, which in a charged cell gives a BRMIX warning, as it starts from neutral atoms. Every run is a single point at a structure that r²SCAN relaxed in our DFT code, in a cell that a learned potential had quenched. A defect's structure is a minimum from a search about one site. It needn't be the lowest there, nor its charge the stable one. The cell has one defect for about 100 O, and a uniform background cancels any charge. Its O are matched to the perfect film's by the least movement, which also names any vacant site, and a distance from the defect is from the nearest of that site and its H. r²SCAN and LAK are meta-GGAs, and HSE06 is a screened hybrid. A quadrupole coupling, as NMR sees it, is C_Q = eQV_zz/h, where V_zz is the largest principal value in size of the electric field gradient at the nucleus, with the atoms at rest and no spin. η is that tensor's asymmetry, from 0 to 1, and near 1 the sign of C_Q means little. Q is 2.85783 for ²H, −25.58 for ¹⁷O, 772 for ¹¹⁵In, 107 for ⁷¹Ga and 122 for ⁶⁷Zn, in mb (Pyykkö, Mol. Phys. 116, 1328, 2018), the last good to 8%. The cores are frozen, so their polarisation is left out. The atoms described are any H, any hydroxyl's O, the nearest metal to any H on metal and, where electrons are trapped, the nearby metal or pair of metals whose spheres gain most s electrons in r²SCAN. Beside an H, those must also match the metals that hold the electrons in our DFT code. If that leaves no O or no metal, the most changed one is added, which is that within 4 Å whose 1s level the defect moves most, up or down. In, Ga and Zn count as bonded to O within 2.65, 2.35 and 2.5 Å, and to H within 2.45, 2.2 and 2.25, and H to O within 1.3. Against PySCF's r²SCAN with all electrons in 11 small molecules, the gradients at In, Ga and Zn were on average 10 to 12% too small with the usual potentials, and 2 to 4% with semicore ones, which free the next s and p shells. With either they were about 4% too small at O, and 3% too large at H. In four cells of amorphous InGaZnO₄, semicore potentials raised In's by 10%, Ga's by 9% and Zn's by 4%. No value here is corrected for that. In five defects' cells with the usual potentials, a cutoff of 600 eV or four k-points moved an element's in r²SCAN by under 1% on average. No larger cell was tried, and no second code has repeated a film. Against seven measured couplings of Zn, Ga and O in crystalline oxides and hydroxides, r²SCAN's median miss was 20%, which misses our bar of 15%, LAK's 20% and HSE06's 18%. r²SCAN's were 20 to 26% too small at three Ga, 43% at the one Zn, and up to 17% too large at three O. With semicore potentials, which we tried afterwards, its median miss was 18%. We found none at In or H, or in a film."], "members": [{"r²SCAN": 5.68, "LAK": 5.96, "HSE06": 5.74}, {"member": "cell 1, site 157, O 73 (InGa)", "note": "Its form leaves a lasting rearrangement of the film.", "r²SCAN": 5.27, "LAK": 5.06, "HSE06": 5.45}, {"member": "cell 1, site 159, O 152 (In2Zn)", "r²SCAN": 4.96, "LAK": 5.29, "HSE06": 4.94}, {"member": "cell 1, site 94, O 94 (In2)", "r²SCAN": 5.3, "LAK": 5.22, "HSE06": 5.45}, {"member": "cell 2, site 109, O 127 (In2Ga)", "LAK": 5.52, "HSE06": 5.19}, {"member": "cell 2, site 113, O 147 (In2)", "note": "Its form leaves a lasting rearrangement of the film.", "r²SCAN": 5.97, "LAK": 6.16, "HSE06": 6.08}, {"member": "cell 2, site 170, O 130 (InGa)", "r²SCAN": 7.07, "LAK": 6.81, "HSE06": 7.24}, {"member": "cell 2, site 82, O 72 (GaZn)", "r²SCAN": 6.64, "LAK": 6.77, "HSE06": 6.68}, {"member": "cell 3, site 118, O 169 (InGa)", "note": "Its form leaves a lasting rearrangement of the film.", "r²SCAN": 6.13, "LAK": 5.93, "HSE06": 6.32}, {"member": "cell 3, site 121, O 101 (In2Ga)", "r²SCAN": 6.66, "LAK": 6.95, "HSE06": 6.63}, {"member": "cell 3, site 129, O 91 (GaZn2)", "r²SCAN": 4.52, "LAK": 4.84, "HSE06": 4.57}, {"member": "cell 3, site 141, O 149 (In2Ga)", "r²SCAN": 4.59, "LAK": 4.88, "HSE06": 4.58}, {"member": "cell 4, site 122, O 80 (In2Ga)", "r²SCAN": 4.39, "LAK": 4.68, "HSE06": 4.37}, {"member": "cell 4, site 166, O 134 (In2Ga)", "r²SCAN": 4.66, "LAK": 5.01, "HSE06": 4.61}, {"member": "cell 4, site 167, O 121 (Zn2)", "r²SCAN": 6.69, "LAK": 6.45, "HSE06": 6.81}, {"member": "cell 4, site 78, O 98 (InZn)"}, {"member": "cell 5, site 109, O 124 (In2)", "r²SCAN": 4.88, "LAK": 4.77, "HSE06": 5.06}, {"member": "cell 5, site 110, O 145 (InGaZn)", "r²SCAN": 4.96, "LAK": 5.34, "HSE06": 4.95}, {"member": "cell 5, site 117, O 85 (In2)", "note": "Its form lies over another that a wider search found at its site.", "r²SCAN": 5.76, "LAK": 6.09, "HSE06": 5.74}, {"member": "cell 5, site 73, O 146 (In2Ga)", "r²SCAN": 5.93, "LAK": 6.16, "HSE06": 5.96}, {"member": "cell 6, site 108, O 153 (In2Zn)", "r²SCAN": 4.5, "LAK": 4.69, "HSE06": 4.62}, {"member": "cell 6, site 118, O 92 (In2Zn)", "r²SCAN": 5.37, "LAK": 5.76, "HSE06": 5.36}, {"member": "cell 6, site 150, O 106 (InGa)", "r²SCAN": 4.95, "LAK": 4.85, "HSE06": 5.08}, {"r²SCAN": 5.29, "LAK": 5.65, "HSE06": 5.26}, {"member": "cell 7, site 111, O 111 (In2Ga)", "r²SCAN": 4.21, "LAK": 4.48, "HSE06": 4.19}, {"member": "cell 7, site 76, O 99 (InGa)", "note": "Its form leaves a lasting rearrangement of the film.", "r²SCAN": 5.85, "LAK": 5.63, "HSE06": 6.05}, {"member": "cell 7, site 78, O 140 (InZn2)", "r²SCAN": 4.92, "LAK": 5.28, "HSE06": 4.92}, {"member": "cell 7, site 80, O 91 (In2Ga)", "LAK": 6.11, "HSE06": 5.91}, {"r²SCAN": 6.53, "LAK": 6.75, "HSE06": 6.55}, {"member": "cell 8, site 126, O 159 (In4)", "r²SCAN": 5.83, "LAK": 6.15, "HSE06": 5.75}, {"member": "cell 8, site 129, O 109 (GaZn)", "r²SCAN": 5.89, "LAK": 5.75, "HSE06": 6.04}, {"member": "cell 8, site 85, O 153 (In3)", "r²SCAN": 5.11, "LAK": 5.49, "HSE06": 5.05}]}, {"quantity": "the size of ¹⁷O's C_Q at the most changed O within 4 Å at charge −1, in MHz", "methods_and_checks": ["Plane-wave PAW DFT in VASP 6.6.1, with the potentials In_d, Ga_d_GW, Zn, O and H, at 450 eV, in a periodic amorphous cell of about 72 metal atoms, made self-consistent at the one k-point (¼, ¼, ¼). Each run begins with a rough one in PBEsol, which in a charged cell gives a BRMIX warning, as it starts from neutral atoms. Every run is a single point at a structure that r²SCAN relaxed in our DFT code, in a cell that a learned potential had quenched. A defect's structure is a minimum from a search about one site. It needn't be the lowest there, nor its charge the stable one. The cell has one defect for about 100 O, and a uniform background cancels any charge. Its O are matched to the perfect film's by the least movement, which also names any vacant site, and a distance from the defect is from the nearest of that site and its H. r²SCAN and LAK are meta-GGAs, and HSE06 is a screened hybrid. A quadrupole coupling, as NMR sees it, is C_Q = eQV_zz/h, where V_zz is the largest principal value in size of the electric field gradient at the nucleus, with the atoms at rest and no spin. η is that tensor's asymmetry, from 0 to 1, and near 1 the sign of C_Q means little. Q is 2.85783 for ²H, −25.58 for ¹⁷O, 772 for ¹¹⁵In, 107 for ⁷¹Ga and 122 for ⁶⁷Zn, in mb (Pyykkö, Mol. Phys. 116, 1328, 2018), the last good to 8%. The cores are frozen, so their polarisation is left out. The atoms described are any H, any hydroxyl's O, the nearest metal to any H on metal and, where electrons are trapped, the nearby metal or pair of metals whose spheres gain most s electrons in r²SCAN. Beside an H, those must also match the metals that hold the electrons in our DFT code. If that leaves no O or no metal, the most changed one is added, which is that within 4 Å whose 1s level the defect moves most, up or down. In, Ga and Zn count as bonded to O within 2.65, 2.35 and 2.5 Å, and to H within 2.45, 2.2 and 2.25, and H to O within 1.3. Against PySCF's r²SCAN with all electrons in 11 small molecules, the gradients at In, Ga and Zn were on average 10 to 12% too small with the usual potentials, and 2 to 4% with semicore ones, which free the next s and p shells. With either they were about 4% too small at O, and 3% too large at H. In four cells of amorphous InGaZnO₄, semicore potentials raised In's by 10%, Ga's by 9% and Zn's by 4%. No value here is corrected for that. In five defects' cells with the usual potentials, a cutoff of 600 eV or four k-points moved an element's in r²SCAN by under 1% on average. No larger cell was tried, and no second code has repeated a film. Against seven measured couplings of Zn, Ga and O in crystalline oxides and hydroxides, r²SCAN's median miss was 20%, which misses our bar of 15%, LAK's 20% and HSE06's 18%. r²SCAN's were 20 to 26% too small at three Ga, 43% at the one Zn, and up to 17% too large at three O. With semicore potentials, which we tried afterwards, its median miss was 18%. We found none at In or H, or in a film."], "members": [{"note": "Its form lies over another that a wider search found at its site. Its form is of a sort that usually isn't the lowest at this charge."}, {"member": "cell 1, site 157, O 110 (In2Ga)", "note": "Its form is of a sort that usually isn't the lowest at this charge.", "r²SCAN": 3.78, "LAK": 3.54, "HSE06": 3.95}, {"member": "cell 1, site 159, O 114 (In3Zn)", "note": "Its form is of a sort that usually isn't the lowest at this charge.", "r²SCAN": 1.99, "LAK": 1.83, "HSE06": 2.11}, {"member": "cell 1, site 94, O 90 (In3Zn)", "note": "Its form leaves a lasting rearrangement of the film. Its form is of a sort that usually isn't the lowest at this charge.", "r²SCAN": 1.59, "LAK": 1.53, "HSE06": 1.6}, {"member": "cell 2, site 109, O 126 (Ga2Zn)", "note": "Its form is of a sort that usually isn't the lowest at this charge. Its form relaxes to another structure in HSE06.", "r²SCAN": 3.62, "LAK": 3.45, "HSE06": 3.75}, {"member": "cell 2, site 113, O 99 (In2GaZn)", "note": "Its form leaves a lasting rearrangement of the film. Its form is of a sort that usually isn't the lowest at this charge.", "r²SCAN": 2.86, "LAK": 2.72, "HSE06": 2.99}, {"member": "cell 2, site 170, O 164 (In2Ga)", "note": "Its form leaves a lasting rearrangement of the film. Its form is of a sort that usually isn't the lowest at this charge.", "r²SCAN": 6.87, "LAK": 6.52, "HSE06": 7.07}, {"member": "cell 2, site 82, O 173 (In5)", "note": "Its form is of a sort that usually isn't the lowest at this charge.", "r²SCAN": 2.86, "LAK": 2.74, "HSE06": 2.95}, {"member": "cell 3, site 118, O 118 (In2Ga2)", "note": "Its form leaves a lasting rearrangement of the film. Its form is of a sort that usually isn't the lowest at this charge.", "r²SCAN": 3.56, "LAK": 3.33, "HSE06": 3.73}, {"member": "cell 3, site 121, O 161 (In2Ga)", "note": "Its form is of a sort that usually isn't the lowest at this charge.", "r²SCAN": 4.86, "LAK": 4.52, "HSE06": 5.08}, {"member": "cell 3, site 129, O 88 (In2Ga)", "note": "Its form is of a sort that usually isn't the lowest at this charge.", "r²SCAN": 5.4, "LAK": 5.06, "HSE06": 5.62}, {"member": "cell 3, site 141, O 164 (In3Zn)", "note": "Its form leaves a lasting rearrangement of the film. Its form is of a sort that usually isn't the lowest at this charge.", "r²SCAN": 3.58, "LAK": 3.39, "HSE06": 3.77}, {"member": "cell 4, site 122, O 140 (InGa2)", "note": "Its form is of a sort that usually isn't the lowest at this charge.", "r²SCAN": 4.48, "LAK": 4.26, "HSE06": 4.64}, {"member": "cell 4, site 166, O 164 (InGa2Zn)", "note": "Its form is of a sort that usually isn't the lowest at this charge.", "r²SCAN": 2.56, "LAK": 2.43, "HSE06": 2.7}, {"member": "cell 4, site 167, O 165 (Ga2Zn)", "note": "Its form is of a sort that usually isn't the lowest at this charge.", "r²SCAN": 5.27, "LAK": 5.06, "HSE06": 5.39}, {"member": "cell 4, site 78, O 96 (InGaZn)", "note": "Its form is of a sort that usually isn't the lowest at this charge.", "r²SCAN": 4.95, "LAK": 4.59, "HSE06": 5.16}, {"member": "cell 5, site 109, O 166 (In2Ga2)", "note": "Its form is of a sort that usually isn't the lowest at this charge.", "r²SCAN": 2.26, "LAK": 2.15, "HSE06": 2.34}, {"member": "cell 5, site 110, O 81 (In3Ga)", "note": "Its form is of a sort that usually isn't the lowest at this charge.", "r²SCAN": 1.62, "LAK": 1.63, "HSE06": 1.63}, {"member": "cell 5, site 117, O 85 (In2Ga2)", "note": "Its form is of a sort that usually isn't the lowest at this charge.", "r²SCAN": 1.73, "LAK": 1.73, "HSE06": 1.72}, {"member": "cell 5, site 73, O 156 (InGa2Zn)", "note": "Its form is of a sort that usually isn't the lowest at this charge.", "r²SCAN": 3.6, "LAK": 3.43, "HSE06": 3.75}, {"member": "cell 6, site 108, O 138 (In3Zn)", "note": "Its form is of a sort that usually isn't the lowest at this charge.", "r²SCAN": 1.57, "LAK": 1.41, "HSE06": 1.7}, {"member": "cell 6, site 118, O 92 (In3Zn)", "note": "Its form leaves a lasting rearrangement of the film. Its form is of a sort that usually isn't the lowest at this charge.", "r²SCAN": 1.7, "LAK": 1.62, "HSE06": 1.82}, {"member": "cell 6, site 150, O 86 (In3Zn2)", "note": "Its form is of a sort that usually isn't the lowest at this charge.", "r²SCAN": 1.27, "LAK": 1.23, "HSE06": 1.29}, {"member": "cell 6, site 85, O 138 (In2Ga)", "note": "Its form is of a sort that usually isn't the lowest at this charge.", "r²SCAN": 4.28, "LAK": 3.88, "HSE06": 4.56}, {"member": "cell 7, site 111, O 142 (In3Ga)", "note": "Its form is of a sort that usually isn't the lowest at this charge.", "r²SCAN": 1.51, "LAK": 1.42, "HSE06": 1.59}, {"member": "cell 7, site 76, O 76 (In3)", "note": "Its form leaves a lasting rearrangement of the film. Its form is of a sort that usually isn't the lowest at this charge.", "r²SCAN": 4.22, "LAK": 3.92, "HSE06": 4.44}, {"member": "cell 7, site 78, O 129 (In2Ga)", "note": "Its form is of a sort that usually isn't the lowest at this charge.", "r²SCAN": 4.73, "LAK": 4.32, "HSE06": 4.97}, {"member": "cell 7, site 80, O 148 (In3)", "note": "Its form leaves a lasting rearrangement of the film. Its form is of a sort that usually isn't the lowest at this charge.", "r²SCAN": 4.34, "LAK": 3.92, "HSE06": 4.68}, {"member": "cell 8, site 107, O 125 (In3Zn)", "note": "Its form is of a sort that usually isn't the lowest at this charge.", "r²SCAN": 2.7, "LAK": 2.51, "HSE06": 2.84}, {"member": "cell 8, site 126, O 75 (In2Ga2)", "note": "Its form leaves a lasting rearrangement of the film. Its form is of a sort that usually isn't the lowest at this charge.", "r²SCAN": 2.5, "LAK": 2.38, "HSE06": 2.53}, {"member": "cell 8, site 129, O 93 (In2Ga2)", "note": "Its form is of a sort that usually isn't the lowest at this charge.", "r²SCAN": 3.59, "LAK": 3.34, "HSE06": 3.78}, {"member": "cell 8, site 85, O 98 (InGaZn)", "note": "Its form is of a sort that usually isn't the lowest at this charge.", "r²SCAN": 5.64, "LAK": 5.28, "HSE06": 5.82}]}, {"quantity": "the size of ⁶⁷Zn's C_Q at the nearest metal to an H on metal at charge −1, in MHz", "methods_and_checks": ["Plane-wave PAW DFT in VASP 6.6.1, with the potentials In_d, Ga_d_GW, Zn, O and H, at 450 eV, in a periodic amorphous cell of about 72 metal atoms, made self-consistent at the one k-point (¼, ¼, ¼). Each run begins with a rough one in PBEsol, which in a charged cell gives a BRMIX warning, as it starts from neutral atoms. Every run is a single point at a structure that r²SCAN relaxed in our DFT code, in a cell that a learned potential had quenched. A defect's structure is a minimum from a search about one site. It needn't be the lowest there, nor its charge the stable one. The cell has one defect for about 100 O, and a uniform background cancels any charge. Its O are matched to the perfect film's by the least movement, which also names any vacant site, and a distance from the defect is from the nearest of that site and its H. r²SCAN and LAK are meta-GGAs, and HSE06 is a screened hybrid. A quadrupole coupling, as NMR sees it, is C_Q = eQV_zz/h, where V_zz is the largest principal value in size of the electric field gradient at the nucleus, with the atoms at rest and no spin. η is that tensor's asymmetry, from 0 to 1, and near 1 the sign of C_Q means little. Q is 2.85783 for ²H, −25.58 for ¹⁷O, 772 for ¹¹⁵In, 107 for ⁷¹Ga and 122 for ⁶⁷Zn, in mb (Pyykkö, Mol. Phys. 116, 1328, 2018), the last good to 8%. The cores are frozen, so their polarisation is left out. The atoms described are any H, any hydroxyl's O, the nearest metal to any H on metal and, where electrons are trapped, the nearby metal or pair of metals whose spheres gain most s electrons in r²SCAN. Beside an H, those must also match the metals that hold the electrons in our DFT code. If that leaves no O or no metal, the most changed one is added, which is that within 4 Å whose 1s level the defect moves most, up or down. In, Ga and Zn count as bonded to O within 2.65, 2.35 and 2.5 Å, and to H within 2.45, 2.2 and 2.25, and H to O within 1.3. Against PySCF's r²SCAN with all electrons in 11 small molecules, the gradients at In, Ga and Zn were on average 10 to 12% too small with the usual potentials, and 2 to 4% with semicore ones, which free the next s and p shells. With either they were about 4% too small at O, and 3% too large at H. In four cells of amorphous InGaZnO₄, semicore potentials raised In's by 10%, Ga's by 9% and Zn's by 4%. No value here is corrected for that. In five defects' cells with the usual potentials, a cutoff of 600 eV or four k-points moved an element's in r²SCAN by under 1% on average. No larger cell was tried, and no second code has repeated a film. Against seven measured couplings of Zn, Ga and O in crystalline oxides and hydroxides, r²SCAN's median miss was 20%, which misses our bar of 15%, LAK's 20% and HSE06's 18%. r²SCAN's were 20 to 26% too small at three Ga, 43% at the one Zn, and up to 17% too large at three O. With semicore potentials, which we tried afterwards, its median miss was 18%. We found none at In or H, or in a film."], "members": [{"note": "Its form lies over another that a wider search found at its site. Its form is of a sort that usually isn't the lowest at this charge.", "r²SCAN": 6.0}, {"member": "cell 1, site 94, Zn 71 (4 O and 1 H)", "note": "Its form leaves a lasting rearrangement of the film. Its form is of a sort that usually isn't the lowest at this charge.", "r²SCAN": 7.1, "LAK": 7.3, "HSE06": 7.4}, {"member": "cell 6, site 108, Zn 61 (4 O and 1 H)", "note": "Its form is of a sort that usually isn't the lowest at this charge.", "r²SCAN": 25.4, "LAK": 25.8, "HSE06": 26.3}, {"member": "cell 6, site 118, Zn 62 (3 O and 1 H)", "note": "Its form leaves a lasting rearrangement of the film. Its form is of a sort that usually isn't the lowest at this charge.", "r²SCAN": 22.5, "LAK": 22.9, "HSE06": 23.3}, {"member": "cell 6, site 85, Zn 63 (3 O and 1 H)", "note": "Its form is of a sort that usually isn't the lowest at this charge.", "r²SCAN": 9.7, "LAK": 9.8, "HSE06": 9.8}, {"member": "cell 7, site 78, Zn 67 (4 O and 1 H)", "note": "Its form is of a sort that usually isn't the lowest at this charge.", "r²SCAN": 19.4, "LAK": 19.6, "HSE06": 19.9}, {"member": "cell 8, site 107, Zn 64 (4 O and 1 H)", "note": "Its form is of a sort that usually isn't the lowest at this charge.", "r²SCAN": 17.4, "LAK": 18.0, "HSE06": 18.0}]}, {"quantity": "the size of ¹¹⁵In's C_Q at the nearest metal to an H on metal at charge −1, in MHz", "methods_and_checks": ["Plane-wave PAW DFT in VASP 6.6.1, with the potentials In_d, Ga_d_GW, Zn, O and H, at 450 eV, in a periodic amorphous cell of about 72 metal atoms, made self-consistent at the one k-point (¼, ¼, ¼). Each run begins with a rough one in PBEsol, which in a charged cell gives a BRMIX warning, as it starts from neutral atoms. Every run is a single point at a structure that r²SCAN relaxed in our DFT code, in a cell that a learned potential had quenched. A defect's structure is a minimum from a search about one site. It needn't be the lowest there, nor its charge the stable one. The cell has one defect for about 100 O, and a uniform background cancels any charge. Its O are matched to the perfect film's by the least movement, which also names any vacant site, and a distance from the defect is from the nearest of that site and its H. r²SCAN and LAK are meta-GGAs, and HSE06 is a screened hybrid. A quadrupole coupling, as NMR sees it, is C_Q = eQV_zz/h, where V_zz is the largest principal value in size of the electric field gradient at the nucleus, with the atoms at rest and no spin. η is that tensor's asymmetry, from 0 to 1, and near 1 the sign of C_Q means little. Q is 2.85783 for ²H, −25.58 for ¹⁷O, 772 for ¹¹⁵In, 107 for ⁷¹Ga and 122 for ⁶⁷Zn, in mb (Pyykkö, Mol. Phys. 116, 1328, 2018), the last good to 8%. The cores are frozen, so their polarisation is left out. The atoms described are any H, any hydroxyl's O, the nearest metal to any H on metal and, where electrons are trapped, the nearby metal or pair of metals whose spheres gain most s electrons in r²SCAN. Beside an H, those must also match the metals that hold the electrons in our DFT code. If that leaves no O or no metal, the most changed one is added, which is that within 4 Å whose 1s level the defect moves most, up or down. In, Ga and Zn count as bonded to O within 2.65, 2.35 and 2.5 Å, and to H within 2.45, 2.2 and 2.25, and H to O within 1.3. Against PySCF's r²SCAN with all electrons in 11 small molecules, the gradients at In, Ga and Zn were on average 10 to 12% too small with the usual potentials, and 2 to 4% with semicore ones, which free the next s and p shells. With either they were about 4% too small at O, and 3% too large at H. In four cells of amorphous InGaZnO₄, semicore potentials raised In's by 10%, Ga's by 9% and Zn's by 4%. No value here is corrected for that. In five defects' cells with the usual potentials, a cutoff of 600 eV or four k-points moved an element's in r²SCAN by under 1% on average. No larger cell was tried, and no second code has repeated a film. Against seven measured couplings of Zn, Ga and O in crystalline oxides and hydroxides, r²SCAN's median miss was 20%, which misses our bar of 15%, LAK's 20% and HSE06's 18%. r²SCAN's were 20 to 26% too small at three Ga, 43% at the one Zn, and up to 17% too large at three O. With semicore potentials, which we tried afterwards, its median miss was 18%. We found none at In or H, or in a film."], "members": [{"member": "cell 1, site 157, In 17 (4 O and 1 H)", "note": "Its form is of a sort that usually isn't the lowest at this charge.", "r²SCAN": 476.0, "LAK": 468.0, "HSE06": 496.0}, {"member": "cell 1, site 159, In 33 (6 O and 1 H)", "note": "Its form is of a sort that usually isn't the lowest at this charge.", "r²SCAN": 175.0, "LAK": 179.0, "HSE06": 181.0}, {"member": "cell 2, site 109, In 26 (5 O and 1 H)", "note": "Its form is of a sort that usually isn't the lowest at this charge. Its form relaxes to another structure in HSE06.", "r²SCAN": 204.0, "LAK": 203.0, "HSE06": 215.0}, {"member": "cell 2, site 82, In 1 (5 O and 1 H)", "note": "Its form is of a sort that usually isn't the lowest at this charge.", "r²SCAN": 264.0, "LAK": 263.0, "HSE06": 272.0}, {"member": "cell 3, site 118, In 29 (5 O and 1 H)", "note": "Its form leaves a lasting rearrangement of the film. Its form is of a sort that usually isn't the lowest at this charge.", "r²SCAN": 365.0, "LAK": 364.0, "HSE06": 383.0}, {"member": "cell 3, site 141, In 28 (5 O and 1 H)", "note": "Its form leaves a lasting rearrangement of the film. Its form is of a sort that usually isn't the lowest at this charge.", "r²SCAN": 199.0, "LAK": 197.0, "HSE06": 207.0}, {"member": "cell 4, site 122, In 0 (5 O and 1 H)", "note": "Its form is of a sort that usually isn't the lowest at this charge.", "r²SCAN": 248.0, "LAK": 248.0, "HSE06": 258.0}, {"member": "cell 4, site 167, In 17 (4 O and 1 H)", "note": "Its form is of a sort that usually isn't the lowest at this charge.", "r²SCAN": 433.0, "LAK": 431.0, "HSE06": 458.0}, {"member": "cell 4, site 78, In 27 (5 O and 1 H)", "note": "Its form is of a sort that usually isn't the lowest at this charge.", "r²SCAN": 239.0, "LAK": 241.0, "HSE06": 251.0}, {"member": "cell 5, site 110, In 10 (5 O and 1 H)", "note": "Its form is of a sort that usually isn't the lowest at this charge.", "r²SCAN": 271.0, "LAK": 272.0, "HSE06": 285.0}, {"member": "cell 6, site 150, In 34 (5 O and 1 H)", "note": "Its form is of a sort that usually isn't the lowest at this charge.", "r²SCAN": 299.0, "LAK": 298.0, "HSE06": 314.0}, {"member": "cell 7, site 111, In 28 (5 O and 1 H)", "note": "Its form is of a sort that usually isn't the lowest at this charge.", "r²SCAN": 444.0, "LAK": 442.0, "HSE06": 468.0}, {"member": "cell 7, site 76, In 31 (4 O and 1 H)", "note": "Its form leaves a lasting rearrangement of the film. Its form is of a sort that usually isn't the lowest at this charge.", "r²SCAN": 227.0, "LAK": 224.0, "HSE06": 237.0}, {"member": "cell 8, site 126, In 15 (5 O and 1 H)", "note": "Its form leaves a lasting rearrangement of the film. Its form is of a sort that usually isn't the lowest at this charge.", "r²SCAN": 200.0, "LAK": 200.0, "HSE06": 207.0}, {"member": "cell 8, site 129, In 21 (4 O and 1 H)", "note": "Its form is of a sort that usually isn't the lowest at this charge.", "r²SCAN": 236.0, "LAK": 236.0, "HSE06": 248.0}, {"member": "cell 8, site 85, In 20 (4 O and 1 H)", "note": "Its form is of a sort that usually isn't the lowest at this charge.", "r²SCAN": 184.0, "LAK": 181.0, "HSE06": 193.0}], "agreement": {"margin": 2.0, "all methods": {"on_each_member's_sign": {"agree": 16, "disagree": 0}, "on_each_pair's_order": {"agree": 118, "disagree": 0, "too_close_to_tell": 2}}, "LAK against r²SCAN": {"on_each_member's_sign": {"agree": 16, "disagree": 0}, "on_each_pair's_order": {"agree": 118, "disagree": 0, "too_close_to_tell": 2}, "mean_difference": -1.06, "mean_absolute_difference_as_percent_of_the_mean_size": 0.7, "mean_absolute_difference_in_changes_between_members_as_percent_of_their_mean_size": 2.6}, "HSE06 against r²SCAN": {"on_each_member's_sign": {"agree": 16, "disagree": 0}, "on_each_pair's_order": {"agree": 119, "disagree": 0, "too_close_to_tell": 1}, "mean_difference": 13.1, "mean_absolute_difference_as_percent_of_the_mean_size": 4.7}}}, {"quantity": "the size of ⁷¹Ga's C_Q at the most changed metal within 4 Å at charge +1, in MHz", "methods_and_checks": ["Plane-wave PAW DFT in VASP 6.6.1, with the potentials In_d, Ga_d_GW, Zn, O and H, at 450 eV, in a periodic amorphous cell of about 72 metal atoms, made self-consistent at the one k-point (¼, ¼, ¼). Each run begins with a rough one in PBEsol, which in a charged cell gives a BRMIX warning, as it starts from neutral atoms. Every run is a single point at a structure that r²SCAN relaxed in our DFT code, in a cell that a learned potential had quenched. A defect's structure is a minimum from a search about one site. It needn't be the lowest there, nor its charge the stable one. The cell has one defect for about 100 O, and a uniform background cancels any charge. Its O are matched to the perfect film's by the least movement, which also names any vacant site, and a distance from the defect is from the nearest of that site and its H. r²SCAN and LAK are meta-GGAs, and HSE06 is a screened hybrid. A quadrupole coupling, as NMR sees it, is C_Q = eQV_zz/h, where V_zz is the largest principal value in size of the electric field gradient at the nucleus, with the atoms at rest and no spin. η is that tensor's asymmetry, from 0 to 1, and near 1 the sign of C_Q means little. Q is 2.85783 for ²H, −25.58 for ¹⁷O, 772 for ¹¹⁵In, 107 for ⁷¹Ga and 122 for ⁶⁷Zn, in mb (Pyykkö, Mol. Phys. 116, 1328, 2018), the last good to 8%. The cores are frozen, so their polarisation is left out. The atoms described are any H, any hydroxyl's O, the nearest metal to any H on metal and, where electrons are trapped, the nearby metal or pair of metals whose spheres gain most s electrons in r²SCAN. Beside an H, those must also match the metals that hold the electrons in our DFT code. If that leaves no O or no metal, the most changed one is added, which is that within 4 Å whose 1s level the defect moves most, up or down. In, Ga and Zn count as bonded to O within 2.65, 2.35 and 2.5 Å, and to H within 2.45, 2.2 and 2.25, and H to O within 1.3. Against PySCF's r²SCAN with all electrons in 11 small molecules, the gradients at In, Ga and Zn were on average 10 to 12% too small with the usual potentials, and 2 to 4% with semicore ones, which free the next s and p shells. With either they were about 4% too small at O, and 3% too large at H. In four cells of amorphous InGaZnO₄, semicore potentials raised In's by 10%, Ga's by 9% and Zn's by 4%. No value here is corrected for that. In five defects' cells with the usual potentials, a cutoff of 600 eV or four k-points moved an element's in r²SCAN by under 1% on average. No larger cell was tried, and no second code has repeated a film. Against seven measured couplings of Zn, Ga and O in crystalline oxides and hydroxides, r²SCAN's median miss was 20%, which misses our bar of 15%, LAK's 20% and HSE06's 18%. r²SCAN's were 20 to 26% too small at three Ga, 43% at the one Zn, and up to 17% too large at three O. With semicore potentials, which we tried afterwards, its median miss was 18%. We found none at In or H, or in a film."], "members": [{"member": "cell 1, site 159, Ga 57 (4 O)", "r²SCAN": 28.8, "LAK": 28.8, "HSE06": 30.1}, {"member": "cell 1, site 94, Ga 44 (4 O)", "r²SCAN": 15.9, "LAK": 16.0, "HSE06": 16.5}, {"member": "cell 2, site 109, Ga 41 (4 O)", "r²SCAN": 14.0, "LAK": 14.0, "HSE06": 14.6}, {"member": "cell 2, site 82, Ga 45 (4 O)", "r²SCAN": 18.2, "LAK": 18.0, "HSE06": 18.9}, {"member": "cell 3, site 118, Ga 59 (5 O)", "note": "Its form leaves a lasting rearrangement of the film.", "r²SCAN": 13.5, "LAK": 13.8, "HSE06": 13.9}, {"member": "cell 3, site 141, Ga 58 (5 O)", "r²SCAN": 25.7, "LAK": 25.9, "HSE06": 26.6}, {"member": "cell 4, site 122, Ga 59 (4 O)", "r²SCAN": 20.2, "LAK": 20.4, "HSE06": 21.1}, {"member": "cell 4, site 166, Ga 39 (4 O)", "r²SCAN": 26.9, "LAK": 27.3, "HSE06": 28.1}, {"member": "cell 4, site 167, Ga 59 (4 O)", "r²SCAN": 14.8, "LAK": 14.8, "HSE06": 15.3}, {"member": "cell 5, site 110, Ga 54 (5 O)", "r²SCAN": 18.0, "LAK": 18.1, "HSE06": 18.5}, {"member": "cell 5, site 117, Ga 45 (4 O)", "note": "Its form lies over another that a wider search found at its site.", "r²SCAN": 23.8, "LAK": 23.9, "HSE06": 24.7}, {"member": "cell 5, site 73, Ga 53 (4 O)", "r²SCAN": 21.6, "LAK": 21.6, "HSE06": 22.6}, {"member": "cell 6, site 150, Ga 59 (4 O)", "r²SCAN": 16.0, "LAK": 16.0, "HSE06": 16.4}, {"member": "cell 7, site 111, Ga 38 (5 O)", "r²SCAN": 14.5, "LAK": 14.6, "HSE06": 14.9}, {"member": "cell 7, site 78, Ga 58 (4 O)", "r²SCAN": 12.3, "LAK": 12.4, "HSE06": 12.7}, {"member": "cell 8, site 129, Ga 39 (4 O)", "r²SCAN": 23.3, "LAK": 23.5, "HSE06": 24.4}], "agreement": {"margin": 0.2, "all methods": {"on_each_member's_sign": {"agree": 16, "disagree": 0}, "on_each_pair's_order": {"agree": 116, "disagree": 0, "too_close_to_tell": 4}}, "LAK against r²SCAN": {"on_each_member's_sign": {"agree": 16, "disagree": 0}, "on_each_pair's_order": {"agree": 116, "disagree": 0, "too_close_to_tell": 4}, "mean_difference": 0.1, "mean_absolute_difference_as_percent_of_the_mean_size": 0.7, "mean_absolute_difference_in_changes_between_members_as_percent_of_their_mean_size": 2.6}, "HSE06 against r²SCAN": {"on_each_member's_sign": {"agree": 16, "disagree": 0}, "on_each_pair's_order": {"agree": 118, "disagree": 0, "too_close_to_tell": 2}, "mean_difference": 0.738, "mean_absolute_difference_as_percent_of_the_mean_size": 3.8, "mean_absolute_difference_in_changes_between_members_as_percent_of_their_mean_size": 5.8}}}, {"quantity": "the size of ⁷¹Ga's C_Q at the nearest metal to an H on metal at charge −1, in MHz", "methods_and_checks": ["Plane-wave PAW DFT in VASP 6.6.1, with the potentials In_d, Ga_d_GW, Zn, O and H, at 450 eV, in a periodic amorphous cell of about 72 metal atoms, made self-consistent at the one k-point (¼, ¼, ¼). Each run begins with a rough one in PBEsol, which in a charged cell gives a BRMIX warning, as it starts from neutral atoms. Every run is a single point at a structure that r²SCAN relaxed in our DFT code, in a cell that a learned potential had quenched. A defect's structure is a minimum from a search about one site. It needn't be the lowest there, nor its charge the stable one. The cell has one defect for about 100 O, and a uniform background cancels any charge. Its O are matched to the perfect film's by the least movement, which also names any vacant site, and a distance from the defect is from the nearest of that site and its H. r²SCAN and LAK are meta-GGAs, and HSE06 is a screened hybrid. A quadrupole coupling, as NMR sees it, is C_Q = eQV_zz/h, where V_zz is the largest principal value in size of the electric field gradient at the nucleus, with the atoms at rest and no spin. η is that tensor's asymmetry, from 0 to 1, and near 1 the sign of C_Q means little. Q is 2.85783 for ²H, −25.58 for ¹⁷O, 772 for ¹¹⁵In, 107 for ⁷¹Ga and 122 for ⁶⁷Zn, in mb (Pyykkö, Mol. Phys. 116, 1328, 2018), the last good to 8%. The cores are frozen, so their polarisation is left out. The atoms described are any H, any hydroxyl's O, the nearest metal to any H on metal and, where electrons are trapped, the nearby metal or pair of metals whose spheres gain most s electrons in r²SCAN. Beside an H, those must also match the metals that hold the electrons in our DFT code. If that leaves no O or no metal, the most changed one is added, which is that within 4 Å whose 1s level the defect moves most, up or down. In, Ga and Zn count as bonded to O within 2.65, 2.35 and 2.5 Å, and to H within 2.45, 2.2 and 2.25, and H to O within 1.3. Against PySCF's r²SCAN with all electrons in 11 small molecules, the gradients at In, Ga and Zn were on average 10 to 12% too small with the usual potentials, and 2 to 4% with semicore ones, which free the next s and p shells. With either they were about 4% too small at O, and 3% too large at H. In four cells of amorphous InGaZnO₄, semicore potentials raised In's by 10%, Ga's by 9% and Zn's by 4%. No value here is corrected for that. In five defects' cells with the usual potentials, a cutoff of 600 eV or four k-points moved an element's in r²SCAN by under 1% on average. No larger cell was tried, and no second code has repeated a film. Against seven measured couplings of Zn, Ga and O in crystalline oxides and hydroxides, r²SCAN's median miss was 20%, which misses our bar of 15%, LAK's 20% and HSE06's 18%. r²SCAN's were 20 to 26% too small at three Ga, 43% at the one Zn, and up to 17% too large at three O. With semicore potentials, which we tried afterwards, its median miss was 18%. We found none at In or H, or in a film."], "members": [{"member": "cell 2, site 113, Ga 53 (4 O and 1 H)", "note": "Its form leaves a lasting rearrangement of the film. Its form is of a sort that usually isn't the lowest at this charge.", "r²SCAN": 18.2, "LAK": 18.3, "HSE06": 18.8}, {"member": "cell 2, site 170, Ga 52 (4 O and 1 H)", "note": "Its form leaves a lasting rearrangement of the film. Its form is of a sort that usually isn't the lowest at this charge.", "r²SCAN": 20.7, "LAK": 20.7, "HSE06": 21.1}, {"member": "cell 3, site 121, Ga 37 (4 O and 1 H)", "note": "Its form is of a sort that usually isn't the lowest at this charge.", "r²SCAN": 23.1, "LAK": 23.5, "HSE06": 23.8}, {"member": "cell 3, site 129, Ga 56 (3 O and 1 H)", "note": "Its form is of a sort that usually isn't the lowest at this charge.", "r²SCAN": 19.5, "LAK": 19.5, "HSE06": 20.0}, {"member": "cell 4, site 166, Ga 58 (5 O and 1 H)", "note": "Its form is of a sort that usually isn't the lowest at this charge.", "r²SCAN": 29.5, "LAK": 29.6, "HSE06": 30.3}, {"member": "cell 5, site 109, Ga 39 (4 O and 1 H)", "note": "Its form is of a sort that usually isn't the lowest at this charge.", "r²SCAN": 16.7, "LAK": 16.9, "HSE06": 17.0}, {"member": "cell 5, site 117, Ga 47 (5 O and 1 H)", "note": "Its form is of a sort that usually isn't the lowest at this charge.", "r²SCAN": 20.4, "LAK": 20.6, "HSE06": 21.3}, {"member": "cell 5, site 73, Ga 42 (3 O and 1 H)", "note": "Its form is of a sort that usually isn't the lowest at this charge.", "r²SCAN": 12.0, "LAK": 11.9, "HSE06": 12.1}, {"member": "cell 7, site 80, Ga 54 (3 O and 1 H)", "note": "Its form leaves a lasting rearrangement of the film. Its form is of a sort that usually isn't the lowest at this charge.", "r²SCAN": 29.9, "LAK": 29.7, "HSE06": 30.7}], "agreement": {"margin": 0.2, "all methods": {"on_each_member's_sign": {"agree": 9, "disagree": 0}, "on_each_pair's_order": {"agree": 34, "disagree": 0, "too_close_to_tell": 2}}, "LAK against r²SCAN": {"on_each_member's_sign": {"agree": 9, "disagree": 0}, "on_each_pair's_order": {"agree": 34, "disagree": 0, "too_close_to_tell": 2}, "mean_difference": 0.0778, "mean_absolute_difference_as_percent_of_the_mean_size": 0.7, "mean_absolute_difference_in_changes_between_members_as_percent_of_their_mean_size": 3.1}, "HSE06 against r²SCAN": {"on_each_member's_sign": {"agree": 9, "disagree": 0}, "on_each_pair's_order": {"agree": 35, "disagree": 0, "too_close_to_tell": 1}, "mean_difference": 0.567, "mean_absolute_difference_as_percent_of_the_mean_size": 2.7, "mean_absolute_difference_in_changes_between_members_as_percent_of_their_mean_size": 4.7}}}, {"quantity": "the size of ⁷¹Ga's C_Q at a metal with a share of the trapped electrons at charge −1 (with two electrons trapped on metals), in MHz", "methods_and_checks": ["Plane-wave PAW DFT in VASP 6.6.1, with the potentials In_d, Ga_d_GW, Zn, O and H, at 450 eV, in a periodic amorphous cell of about 72 metal atoms, made self-consistent at the one k-point (¼, ¼, ¼). Each run begins with a rough one in PBEsol, which in a charged cell gives a BRMIX warning, as it starts from neutral atoms. Every run is a single point at a structure that r²SCAN relaxed in our DFT code, in a cell that a learned potential had quenched. A defect's structure is a minimum from a search about one site. It needn't be the lowest there, nor its charge the stable one. The cell has one defect for about 100 O, and a uniform background cancels any charge. Its O are matched to the perfect film's by the least movement, which also names any vacant site, and a distance from the defect is from the nearest of that site and its H. r²SCAN and LAK are meta-GGAs, and HSE06 is a screened hybrid. A quadrupole coupling, as NMR sees it, is C_Q = eQV_zz/h, where V_zz is the largest principal value in size of the electric field gradient at the nucleus, with the atoms at rest and no spin. η is that tensor's asymmetry, from 0 to 1, and near 1 the sign of C_Q means little. Q is 2.85783 for ²H, −25.58 for ¹⁷O, 772 for ¹¹⁵In, 107 for ⁷¹Ga and 122 for ⁶⁷Zn, in mb (Pyykkö, Mol. Phys. 116, 1328, 2018), the last good to 8%. The cores are frozen, so their polarisation is left out. The atoms described are any H, any hydroxyl's O, the nearest metal to any H on metal and, where electrons are trapped, the nearby metal or pair of metals whose spheres gain most s electrons in r²SCAN. Beside an H, those must also match the metals that hold the electrons in our DFT code. If that leaves no O or no metal, the most changed one is added, which is that within 4 Å whose 1s level the defect moves most, up or down. In, Ga and Zn count as bonded to O within 2.65, 2.35 and 2.5 Å, and to H within 2.45, 2.2 and 2.25, and H to O within 1.3. Against PySCF's r²SCAN with all electrons in 11 small molecules, the gradients at In, Ga and Zn were on average 10 to 12% too small with the usual potentials, and 2 to 4% with semicore ones, which free the next s and p shells. With either they were about 4% too small at O, and 3% too large at H. In four cells of amorphous InGaZnO₄, semicore potentials raised In's by 10%, Ga's by 9% and Zn's by 4%. No value here is corrected for that. In five defects' cells with the usual potentials, a cutoff of 600 eV or four k-points moved an element's in r²SCAN by under 1% on average. No larger cell was tried, and no second code has repeated a film. Against seven measured couplings of Zn, Ga and O in crystalline oxides and hydroxides, r²SCAN's median miss was 20%, which misses our bar of 15%, LAK's 20% and HSE06's 18%. r²SCAN's were 20 to 26% too small at three Ga, 43% at the one Zn, and up to 17% too large at three O. With semicore potentials, which we tried afterwards, its median miss was 18%. We found none at In or H, or in a film."], "members": [{"member": "cell 4, site 122, Ga 45 (3 O)", "note": "Its form is shallow in r²SCAN, and may ionise in a larger cell. Its form lies over another that a wider search found at its site. Its form is of a sort that in HSE06 is almost never as stable as charge +1, except in Ga-rich films with no In.", "r²SCAN": 19.3, "LAK": 20.9, "HSE06": 20.7}, {"member": "cell 4, site 167, Ga 59 (3 O)", "note": "Its form is shallow in r²SCAN, and may ionise in a larger cell. Its form is of a sort that in HSE06 is almost never as stable as charge +1, except in Ga-rich films with no In. Its form relaxes to another structure in HSE06.", "r²SCAN": 17.4, "LAK": 16.5, "HSE06": 17.6}, {"member": "cell 4, site 78, Ga 41 (3 O)", "note": "Its form is shallow in r²SCAN, and may ionise in a larger cell. Its form leaves a lasting rearrangement of the film. Its form is of a sort that in HSE06 is almost never as stable as charge +1, except in Ga-rich films with no In.", "r²SCAN": 23.9, "LAK": 24.8, "HSE06": 25.3}, {"member": "cell 5, site 73, Ga 42 (3 O)", "note": "Its form is shallow in r²SCAN, and may ionise in a larger cell. Its form lies over another that a wider search found at its site. Its form is of a sort that in HSE06 is almost never as stable as charge +1, except in Ga-rich films with no In.", "r²SCAN": 8.6, "LAK": 10.1, "HSE06": 9.5}, {"member": "cell 6, site 85, Ga 48 (3 O)", "note": "Its form leaves a lasting rearrangement of the film. Its form lies over another that a wider search found at its site. Its form is of a sort that in HSE06 is almost never as stable as charge +1, except in Ga-rich films with no In.", "r²SCAN": 23.1, "LAK": 24.3, "HSE06": 23.9}], "agreement": {"margin": 0.2, "all methods": {"on_each_member's_sign": {"agree": 5, "disagree": 0}, "on_each_pair's_order": {"agree": 10, "disagree": 0}}, "LAK against r²SCAN": {"on_each_member's_sign": {"agree": 5, "disagree": 0}, "on_each_pair's_order": {"agree": 10, "disagree": 0}, "mean_difference": 0.86, "mean_absolute_difference_as_percent_of_the_mean_size": 6.6, "mean_absolute_difference_in_changes_between_members_as_percent_of_their_mean_size": 15.4}, "HSE06 against r²SCAN": {"on_each_member's_sign": {"agree": 5, "disagree": 0}, "on_each_pair's_order": {"agree": 10, "disagree": 0}, "mean_difference": 0.94, "mean_absolute_difference_as_percent_of_the_mean_size": 5.1, "mean_absolute_difference_in_changes_between_members_as_percent_of_their_mean_size": 8.3}}}, {"quantity": "the size of ⁶⁷Zn's C_Q at a metal with a share of the trapped electrons at charge −1 (with two electrons trapped on metals), in MHz", "methods_and_checks": ["Plane-wave PAW DFT in VASP 6.6.1, with the potentials In_d, Ga_d_GW, Zn, O and H, at 450 eV, in a periodic amorphous cell of about 72 metal atoms, made self-consistent at the one k-point (¼, ¼, ¼). Each run begins with a rough one in PBEsol, which in a charged cell gives a BRMIX warning, as it starts from neutral atoms. Every run is a single point at a structure that r²SCAN relaxed in our DFT code, in a cell that a learned potential had quenched. A defect's structure is a minimum from a search about one site. It needn't be the lowest there, nor its charge the stable one. The cell has one defect for about 100 O, and a uniform background cancels any charge. Its O are matched to the perfect film's by the least movement, which also names any vacant site, and a distance from the defect is from the nearest of that site and its H. r²SCAN and LAK are meta-GGAs, and HSE06 is a screened hybrid. A quadrupole coupling, as NMR sees it, is C_Q = eQV_zz/h, where V_zz is the largest principal value in size of the electric field gradient at the nucleus, with the atoms at rest and no spin. η is that tensor's asymmetry, from 0 to 1, and near 1 the sign of C_Q means little. Q is 2.85783 for ²H, −25.58 for ¹⁷O, 772 for ¹¹⁵In, 107 for ⁷¹Ga and 122 for ⁶⁷Zn, in mb (Pyykkö, Mol. Phys. 116, 1328, 2018), the last good to 8%. The cores are frozen, so their polarisation is left out. The atoms described are any H, any hydroxyl's O, the nearest metal to any H on metal and, where electrons are trapped, the nearby metal or pair of metals whose spheres gain most s electrons in r²SCAN. Beside an H, those must also match the metals that hold the electrons in our DFT code. If that leaves no O or no metal, the most changed one is added, which is that within 4 Å whose 1s level the defect moves most, up or down. In, Ga and Zn count as bonded to O within 2.65, 2.35 and 2.5 Å, and to H within 2.45, 2.2 and 2.25, and H to O within 1.3. Against PySCF's r²SCAN with all electrons in 11 small molecules, the gradients at In, Ga and Zn were on average 10 to 12% too small with the usual potentials, and 2 to 4% with semicore ones, which free the next s and p shells. With either they were about 4% too small at O, and 3% too large at H. In four cells of amorphous InGaZnO₄, semicore potentials raised In's by 10%, Ga's by 9% and Zn's by 4%. No value here is corrected for that. In five defects' cells with the usual potentials, a cutoff of 600 eV or four k-points moved an element's in r²SCAN by under 1% on average. No larger cell was tried, and no second code has repeated a film. Against seven measured couplings of Zn, Ga and O in crystalline oxides and hydroxides, r²SCAN's median miss was 20%, which misses our bar of 15%, LAK's 20% and HSE06's 18%. r²SCAN's were 20 to 26% too small at three Ga, 43% at the one Zn, and up to 17% too large at three O. With semicore potentials, which we tried afterwards, its median miss was 18%. We found none at In or H, or in a film."], "members": [{"member": "cell 4, site 167, Zn 65 (3 O)", "note": "Its form is shallow in r²SCAN, and may ionise in a larger cell. Its form is of a sort that in HSE06 is almost never as stable as charge +1, except in Ga-rich films with no In. Its form relaxes to another structure in HSE06.", "r²SCAN": 22.7, "LAK": 23.7, "HSE06": 23.2}, {"member": "cell 4, site 78, Zn 64 (3 O)", "note": "Its form is shallow in r²SCAN, and may ionise in a larger cell. Its form leaves a lasting rearrangement of the film. Its form is of a sort that in HSE06 is almost never as stable as charge +1, except in Ga-rich films with no In.", "r²SCAN": 31.2, "LAK": 31.7, "HSE06": 32.0}], "agreement": {"margin": 0.2, "all methods": {"on_each_member's_sign": {"agree": 2, "disagree": 0}, "on_each_pair's_order": {"agree": 1, "disagree": 0}}, "LAK against r²SCAN": {"on_each_member's_sign": {"agree": 2, "disagree": 0}, "on_each_pair's_order": {"agree": 1, "disagree": 0}, "mean_difference": 0.75, "mean_absolute_difference_as_percent_of_the_mean_size": 2.8}, "HSE06 against r²SCAN": {"on_each_member's_sign": {"agree": 2, "disagree": 0}, "on_each_pair's_order": {"agree": 1, "disagree": 0}, "mean_difference": 0.65, "mean_absolute_difference_as_percent_of_the_mean_size": 2.4, "mean_absolute_difference_in_changes_between_members_as_percent_of_their_mean_size": 3.5}}}, {"quantity": "the size of ⁶⁷Zn's C_Q at the most changed metal within 4 Å at charge +1, in MHz", "methods_and_checks": ["Plane-wave PAW DFT in VASP 6.6.1, with the potentials In_d, Ga_d_GW, Zn, O and H, at 450 eV, in a periodic amorphous cell of about 72 metal atoms, made self-consistent at the one k-point (¼, ¼, ¼). Each run begins with a rough one in PBEsol, which in a charged cell gives a BRMIX warning, as it starts from neutral atoms. Every run is a single point at a structure that r²SCAN relaxed in our DFT code, in a cell that a learned potential had quenched. A defect's structure is a minimum from a search about one site. It needn't be the lowest there, nor its charge the stable one. The cell has one defect for about 100 O, and a uniform background cancels any charge. Its O are matched to the perfect film's by the least movement, which also names any vacant site, and a distance from the defect is from the nearest of that site and its H. r²SCAN and LAK are meta-GGAs, and HSE06 is a screened hybrid. A quadrupole coupling, as NMR sees it, is C_Q = eQV_zz/h, where V_zz is the largest principal value in size of the electric field gradient at the nucleus, with the atoms at rest and no spin. η is that tensor's asymmetry, from 0 to 1, and near 1 the sign of C_Q means little. Q is 2.85783 for ²H, −25.58 for ¹⁷O, 772 for ¹¹⁵In, 107 for ⁷¹Ga and 122 for ⁶⁷Zn, in mb (Pyykkö, Mol. Phys. 116, 1328, 2018), the last good to 8%. The cores are frozen, so their polarisation is left out. The atoms described are any H, any hydroxyl's O, the nearest metal to any H on metal and, where electrons are trapped, the nearby metal or pair of metals whose spheres gain most s electrons in r²SCAN. Beside an H, those must also match the metals that hold the electrons in our DFT code. If that leaves no O or no metal, the most changed one is added, which is that within 4 Å whose 1s level the defect moves most, up or down. In, Ga and Zn count as bonded to O within 2.65, 2.35 and 2.5 Å, and to H within 2.45, 2.2 and 2.25, and H to O within 1.3. Against PySCF's r²SCAN with all electrons in 11 small molecules, the gradients at In, Ga and Zn were on average 10 to 12% too small with the usual potentials, and 2 to 4% with semicore ones, which free the next s and p shells. With either they were about 4% too small at O, and 3% too large at H. In four cells of amorphous InGaZnO₄, semicore potentials raised In's by 10%, Ga's by 9% and Zn's by 4%. No value here is corrected for that. In five defects' cells with the usual potentials, a cutoff of 600 eV or four k-points moved an element's in r²SCAN by under 1% on average. No larger cell was tried, and no second code has repeated a film. Against seven measured couplings of Zn, Ga and O in crystalline oxides and hydroxides, r²SCAN's median miss was 20%, which misses our bar of 15%, LAK's 20% and HSE06's 18%. r²SCAN's were 20 to 26% too small at three Ga, 43% at the one Zn, and up to 17% too large at three O. With semicore potentials, which we tried afterwards, its median miss was 18%. We found none at In or H, or in a film."], "members": [{"member": "cell 4, site 78, Zn 64 (3 O)"}, {"member": "cell 6, site 108, Zn 61 (4 O)", "r²SCAN": 53.7, "LAK": 54.7, "HSE06": 53.7}, {"member": "cell 6, site 118, Zn 62 (4 O)", "r²SCAN": 22.3, "LAK": 22.6, "HSE06": 23.3}, {"member": "cell 7, site 76, Zn 63 (4 O)", "note": "Its form leaves a lasting rearrangement of the film.", "r²SCAN": 11.5, "LAK": 11.6, "HSE06": 11.9}]}]}